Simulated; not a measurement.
{"material": "S in Ti at 600 K", "family": "solutes at the grain boundaries of liners, plugs and other chip metals", "design": {"metal": "Ti", "solute": "S", "kelvin": 600}, "subject": "A solute's segregation to high-angle grain boundaries of a metal", "method": "The DFT code: r²SCAN with PAW at 420 eV and Gaussian smearing of 0.2 eV, extrapolated to none, with spin where the host is Co, and a starting spin on solutes that may keep one. One solute lies in a crystal of 96 to 128 atoms, or at one of three high-angle boundaries in a periodic bicrystal of 80 to 112. The learned potential PET-OMat (or PET-MAD, for Ti, and for O and F in Co, Mo and W) picks up to four sites at each, and DFT relaxes them. The boundaries' widths, the harmonic vibrations and the thermal expansion come from such a potential. White and Coghlan's isotherm combines the sites. Each energy is corrected, from DFT's stress, for the strain that the cell would release if the grain could swell or the boundary widen. The boundary's stiffness is the potential's.", "check_against_measurements": {"summary": "No usable free energy of one solute was found measured in any of these metals, so the checks are on others. On fourteen pairs in Cu, Ni, Al, Pt and Nb, the change between two solutes was 0.28 eV off, against 0.46 for predicting no change, and on ten in Fe it was 0.55 against 0.35, mostly since P and S were 1.1 and 0.7 eV too strong, with nearly every large change in the right direction. The measured values were about 0.6 of ours, so the error grows with the strength. Four pairs in hcp metals were checked, which is too few for a verdict. Ca and Y in Mg (−0.37 and −0.25 eV) were near the −0.32 and −0.27 that we derived from single boundaries' profiles (Mouhib 2024, whose own value from the peak is about −0.16, and Robson 2016). Co and Cr in Zr were too strong by 1.2 and 0.5 eV, against tracer diffusion's −0.07 and 0 (Corvalán Moya 2007), and the cause is unchecked. In an as-grown Ru film, which needn't be at equilibrium, one impurity that segregates in our calculation wasn't enriched at the boundaries (Wang and co-workers). Nothing checks the deepest site or the added volume, and the clean boundaries' energies, which the reports print, failed a check against hot metals, by threefold in W and Mo.", "properties": {"free energy of segregation to the boundaries": {"bar": "unchecked", "least_change_taken_as_resolved": "0.7 eV"}}, "failed": {"a clean boundary's energy": "an error in a change of 0.60 in the logarithm, against a bar of 0.30 and 0.50 for predicting no change"}}, "limits": "Three ordered boundaries stand for a polycrystal's. The sites fill independently, so solutes neither attract nor repel one another, beyond their own images 5 to 10 Å away. Whether the solute would dissolve or precipitate isn't tested. A site is set aside if the boundary rebuilds around it and stays so without the solute. In the small cell one grain can slide about 1 Å towards a solute. Such sites are kept, and their number is rough. A solute with no preference comes out near −0.05 eV, since the sites that are counted can make several monolayers. The boundaries in Ti, hcp Co and Au include twins or other boundaries of low energy, since some that are more general rebuild in the potential. r²SCAN in the DFT code gives hcp Co a fault of −75 mJ/m², against a measured 27 (Korner 1983), and magnetises Pd, which is held nonmagnetic here. The causes are unchecked. A solute with spin starts from one state in each cell, and no lower one is sought. In test cells of non-magnetic metals, of which only Cu's had a grain boundary, other starts lowered none by more than 0.13 eV, except Co in Au (0.7 eV). At the twist boundaries of Ti and hcp Co, the k-mesh lacks some of the cell's symmetry along its long axis, which the DFT code may warn of. The effect wasn't measured.", "values": [{"property": "volume that one dissolved atom adds", "value": 18.035, "unit": "Å³"}, {"property": "free energy of segregation to the boundaries", "value": -0.277, "unit": "eV"}, {"property": "segregation energy at the deepest site that was calculated", "value": -0.759, "unit": "eV"}], "free_energy_of_segregation_eV_by_kelvin": {"400": -0.345, "500": -0.309, "600": -0.277, "700": -0.253, "800": -0.238, "900": -0.23}, "report": "Ti is hcp here, with a = 2.935 Å, c = 4.637 Å and a bulk modulus of 118 GPa.\nIn the grain, S (interstitial, 6 neighbours at 2.28 Å and the next at 3.60) changes the volume by +18.03 Å³, or +104% of one Ti atom's. The learned potential PET-MAD relaxed that cell, and r²SCAN relaxed it further.\nAnother site there (in place of one Ti, 10 neighbours at 2.59–2.81 Å and the next at 3.57) is 0.92 eV higher.\nThe energy to move one S from the grain to each site, without vibrations, so that a negative one attracts it. The learned potential PET-MAD picked and first relaxed these sites, and r²SCAN in the DFT code relaxed them further wherever its forces asked for that. A site's number names a place in that clean boundary, and is the same for every solute in this metal. Its count can take in other sites that are nearly alike.\n  Σ13(31-40) tilt, clean 0.84 J/m² at 0 K:\n    -0.76 eV, counted as 2.0 sites/nm² (interstitial, 9 neighbours at 2.35–2.73 Å and the next at 3.79)\n    -0.74 eV, counted as 2.0 sites/nm² (interstitial, 9 neighbours at 2.38–2.71 Å and the next at 3.65)\n    -0.68 eV, counted as 2.0 sites/nm² (interstitial, 8 neighbours at 2.34–2.59 Å and the next at 3.54)\n    -0.41 eV, counted as 2.0 sites/nm² (in place of one Ti, 1.7 Å from site 7, 8 neighbours at 2.39–2.68 Å and the next at 3.62)\n  (10-11) twin, clean 0.12 J/m² at 0 K:\n    -0.02 eV, counted as 6.4 sites/nm² (interstitial, with like sites only 2.94 Å apart, 6 neighbours at 2.26–2.37 Å and the next at 3.34)\n    +0.01 eV, counted as 6.4 sites/nm² (in place of one Ti, 0.5 Å from site 3, with like sites only 2.87 Å apart, 9 neighbours at 2.48–2.82 Å and the next at 3.53)\n    +0.11 eV, counted as 6.4 sites/nm² (in place of one Ti, 0.5 Å from site 4, with like sites only 2.94 Å apart, 9 neighbours at 2.49–2.79 Å and the next at 3.50)\n  Σ7(0001) twist, clean 0.39 J/m² at 0 K:\n    -0.50 eV, counted as 3.8 sites/nm² (interstitial, 6 neighbours at 2.30–2.32 Å and the next at 3.54)\n    -0.10 eV, counted as 11.5 sites/nm² (interstitial, 7 neighbours at 2.32–2.67 Å and the next at 3.58)\n    +0.17 eV, counted as 3.8 sites/nm² (in place of one Ti, with the grains slid, 8 neighbours at 2.41–2.79 Å and the next at 3.53)\nTo the three boundaries together, at 600 K and a quarter of a monolayer, the free energy of segregation is -0.28 eV. It would be -0.37 without the vibrations and thermal expansion, which are the learned potential's, on the structures that it relaxed.", "cells": [{"cell": "clean grain", "k_mesh": [5, 5, 4], "energy_eV": -240419.26746947475, "stress_GPa": [[-0.0823, -0.0, 0.0], [-0.0, -0.0823, 0.0], [0.0, 0.0, -0.0944]], "total_site_moment_bohr_magnetons": 0.0, "start_made_by": "the ideal lattice", "start_angstrom": {"symbols": ["Ti", "Ti", "Ti", "Ti", "Ti", "Ti", "Ti", "Ti", "Ti", "Ti", "Ti", "Ti", "Ti", "Ti", "Ti", "Ti", "Ti", "Ti", "Ti", "Ti", "Ti", "Ti", "Ti", "Ti", "Ti", "Ti", "Ti", "Ti", "Ti", "Ti", "Ti", "Ti", "Ti", "Ti", "Ti", "Ti", "Ti", "Ti", "Ti", "Ti", "Ti", "Ti", "Ti", "Ti", "Ti", "Ti", "Ti", "Ti", "Ti", "Ti", "Ti", "Ti", "Ti", "Ti", "Ti", "Ti", "Ti", "Ti", "Ti", "Ti", "Ti", "Ti", "Ti", "Ti", "Ti", "Ti", "Ti", "Ti", "Ti", "Ti", "Ti", "Ti", "Ti", "Ti", "Ti", "Ti", "Ti", "Ti", "Ti", "Ti", "Ti", "Ti", "Ti", "Ti", "Ti", "Ti", "Ti", "Ti", "Ti", "Ti", "Ti", "Ti", "Ti", "Ti", "Ti", "Ti"], "cell": [[11.7404, 0.0, 0.0], [-5.8702, 10.167485, 0.0], [0.0, 0.0, 13.9107]], "positions": [[0.0, 0.0, 0.0], [0.0, 1.694581, 2.31845], [0.0, 0.0, 4.6369], [0.0, 1.694581, 6.95535], [0.0, 0.0, 9.2738], [0.0, 1.694581, 11.59225], [-1.46755, 2.541871, 0.0], [-1.46755, 4.236452, 2.31845], [-1.46755, 2.541871, 4.6369], [-1.46755, 4.236452, 6.95535], [-1.46755, 2.541871, 9.2738], [-1.46755, 4.236452, 11.59225], [-2.9351, 5.083742, 0.0], [-2.9351, 6.778323, 2.31845], [-2.9351, 5.083742, 4.6369], [-2.9351, 6.778323, 6.95535], [-2.9351, 5.083742, 9.2738], [-2.9351, 6.778323, 11.59225], [-4.40265, 7.625613, 0.0], [-4.40265, 9.320194, 2.31845], [-4.40265, 7.625613, 4.6369], [-4.40265, 9.320194, 6.95535], [-4.40265, 7.625613, 9.2738], [-4.40265, 9.320194, 11.59225], [2.9351, 0.0, 0.0], [2.9351, 1.694581, 2.31845], [2.9351, 0.0, 4.6369], [2.9351, 1.694581, 6.95535], [2.9351, 0.0, 9.2738], [2.9351, 1.694581, 11.59225], [1.46755, 2.541871, 0.0], [1.46755, 4.236452, 2.31845], [1.46755, 2.541871, 4.6369], [1.46755, 4.236452, 6.95535], [1.46755, 2.541871, 9.2738], [1.46755, 4.236452, 11.59225], [0.0, 5.083742, 0.0], [0.0, 6.778323, 2.31845], [0.0, 5.083742, 4.6369], [0.0, 6.778323, 6.95535], [0.0, 5.083742, 9.2738], [0.0, 6.778323, 11.59225], [-1.46755, 7.625613, 0.0], [-1.46755, 9.320194, 2.31845], [-1.46755, 7.625613, 4.6369], [-1.46755, 9.320194, 6.95535], [-1.46755, 7.625613, 9.2738], [-1.46755, 9.320194, 11.59225], [5.8702, 0.0, 0.0], [5.8702, 1.694581, 2.31845], [5.8702, 0.0, 4.6369], [5.8702, 1.694581, 6.95535], [5.8702, 0.0, 9.2738], [5.8702, 1.694581, 11.59225], [4.40265, 2.541871, 0.0], [4.40265, 4.236452, 2.31845], [4.40265, 2.541871, 4.6369], [4.40265, 4.236452, 6.95535], [4.40265, 2.541871, 9.2738], [4.40265, 4.236452, 11.59225], [2.9351, 5.083742, 0.0], [2.9351, 6.778323, 2.31845], [2.9351, 5.083742, 4.6369], [2.9351, 6.778323, 6.95535], [2.9351, 5.083742, 9.2738], [2.9351, 6.778323, 11.59225], [1.46755, 7.625613, 0.0], [1.46755, 9.320194, 2.31845], [1.46755, 7.625613, 4.6369], [1.46755, 9.320194, 6.95535], [1.46755, 7.625613, 9.2738], [1.46755, 9.320194, 11.59225], [8.8053, 0.0, 0.0], [8.8053, 1.694581, 2.31845], [8.8053, 0.0, 4.6369], [8.8053, 1.694581, 6.95535], [8.8053, 0.0, 9.2738], [8.8053, 1.694581, 11.59225], [7.33775, 2.541871, 0.0], [7.33775, 4.236452, 2.31845], [7.33775, 2.541871, 4.6369], [7.33775, 4.236452, 6.95535], [7.33775, 2.541871, 9.2738], [7.33775, 4.236452, 11.59225], [5.8702, 5.083742, 0.0], [5.8702, 6.778323, 2.31845], [5.8702, 5.083742, 4.6369], [5.8702, 6.778323, 6.95535], [5.8702, 5.083742, 9.2738], [5.8702, 6.778323, 11.59225], [4.40265, 7.625613, 0.0], [4.40265, 9.320194, 2.31845], [4.40265, 7.625613, 4.6369], [4.40265, 9.320194, 6.95535], [4.40265, 7.625613, 9.2738], [4.40265, 9.320194, 11.59225]]}, "relaxed_by_dft_angstrom": {"symbols": ["Ti", "Ti", "Ti", "Ti", "Ti", "Ti", "Ti", "Ti", "Ti", "Ti", "Ti", "Ti", "Ti", "Ti", "Ti", "Ti", "Ti", "Ti", "Ti", "Ti", "Ti", "Ti", "Ti", "Ti", "Ti", "Ti", "Ti", "Ti", "Ti", "Ti", "Ti", "Ti", "Ti", "Ti", "Ti", "Ti", "Ti", "Ti", "Ti", "Ti", "Ti", "Ti", "Ti", "Ti", "Ti", "Ti", "Ti", "Ti", "Ti", "Ti", "Ti", "Ti", "Ti", "Ti", "Ti", "Ti", "Ti", "Ti", "Ti", "Ti", "Ti", "Ti", "Ti", "Ti", "Ti", "Ti", "Ti", "Ti", "Ti", "Ti", "Ti", "Ti", "Ti", "Ti", "Ti", "Ti", "Ti", "Ti", "Ti", "Ti", "Ti", "Ti", "Ti", "Ti", "Ti", "Ti", "Ti", "Ti", "Ti", "Ti", "Ti", "Ti", "Ti", "Ti", "Ti", "Ti"], "cell": [[11.7404, 0.0, 0.0], [-5.8702, 10.167485, 0.0], [0.0, 0.0, 13.9107]], "positions": [[-0.0, -0.0, -0.0], [0.0, 1.694581, 2.31845], [-0.0, -0.0, 4.6369], [0.0, 1.694581, 6.95535], [-0.0, -0.0, 9.2738], [0.0, 1.694581, 11.59225], [-1.46755, 2.541871, -0.0], [-1.46755, 4.236452, 2.31845], [-1.46755, 2.541871, 4.6369], [-1.46755, 4.236452, 6.95535], [-1.46755, 2.541871, 9.2738], [-1.46755, 4.236452, 11.59225], [-2.9351, 5.083742, -0.0], [-2.9351, 6.778323, 2.31845], [-2.9351, 5.083742, 4.6369], [-2.9351, 6.778323, 6.95535], [-2.9351, 5.083742, 9.2738], [-2.9351, 6.778323, 11.59225], [-4.40265, 7.625613, -0.0], [-4.40265, 9.320194, 2.31845], [-4.40265, 7.625613, 4.6369], [-4.40265, 9.320194, 6.95535], [-4.40265, 7.625613, 9.2738], [-4.40265, 9.320194, 11.59225], [2.9351, -0.0, -0.0], [2.9351, 1.694581, 2.31845], [2.9351, -0.0, 4.6369], [2.9351, 1.694581, 6.95535], [2.9351, -0.0, 9.2738], [2.9351, 1.694581, 11.59225], [1.46755, 2.541871, -0.0], [1.46755, 4.236452, 2.31845], [1.46755, 2.541871, 4.6369], [1.46755, 4.236452, 6.95535], [1.46755, 2.541871, 9.2738], [1.46755, 4.236452, 11.59225], [-0.0, 5.083742, -0.0], [-0.0, 6.778323, 2.31845], [-0.0, 5.083742, 4.6369], [-0.0, 6.778323, 6.95535], [-0.0, 5.083742, 9.2738], [-0.0, 6.778323, 11.59225], [-1.46755, 7.625613, -0.0], [-1.46755, 9.320194, 2.31845], [-1.46755, 7.625613, 4.6369], [-1.46755, 9.320194, 6.95535], [-1.46755, 7.625613, 9.2738], [-1.46755, 9.320194, 11.59225], [5.8702, -0.0, -0.0], [5.8702, 1.694581, 2.31845], [5.8702, -0.0, 4.6369], [5.8702, 1.694581, 6.95535], [5.8702, -0.0, 9.2738], [5.8702, 1.694581, 11.59225], [4.40265, 2.541871, -0.0], [4.40265, 4.236452, 2.31845], [4.40265, 2.541871, 4.6369], [4.40265, 4.236452, 6.95535], [4.40265, 2.541871, 9.2738], [4.40265, 4.236452, 11.59225], [2.9351, 5.083742, -0.0], [2.9351, 6.778323, 2.31845], [2.9351, 5.083742, 4.6369], [2.9351, 6.778323, 6.95535], [2.9351, 5.083742, 9.2738], [2.9351, 6.778323, 11.59225], [1.46755, 7.625613, -0.0], [1.46755, 9.320194, 2.31845], [1.46755, 7.625613, 4.6369], [1.46755, 9.320194, 6.95535], [1.46755, 7.625613, 9.2738], [1.46755, 9.320194, 11.59225], [8.8053, -0.0, -0.0], [8.8053, 1.694581, 2.31845], [8.8053, -0.0, 4.6369], [8.8053, 1.694581, 6.95535], [8.8053, -0.0, 9.2738], [8.8053, 1.694581, 11.59225], [7.33775, 2.541871, -0.0], [7.33775, 4.236452, 2.31845], [7.33775, 2.541871, 4.6369], [7.33775, 4.236452, 6.95535], [7.33775, 2.541871, 9.2738], [7.33775, 4.236452, 11.59225], [5.8702, 5.083742, -0.0], [5.8702, 6.778323, 2.31845], [5.8702, 5.083742, 4.6369], [5.8702, 6.778323, 6.95535], [5.8702, 5.083742, 9.2738], [5.8702, 6.778323, 11.59225], [4.40265, 7.625613, -0.0], [4.40265, 9.320194, 2.31845], [4.40265, 7.625613, 4.6369], [4.40265, 9.320194, 6.95535], [4.40265, 7.625613, 9.2738], [4.40265, 9.320194, 11.59225]]}}, {"cell": "grain with one S", "site": "interstitial, 6 neighbours at 2.28 Å and the next at 3.60", "energy_from_the_grain_eV": 0.0, "k_mesh": [5, 5, 4], "energy_eV": -241327.27801351325, "stress_GPa": [[-1.1781, 0.0, -0.0], [0.0, -1.1781, -0.0], [-0.0, -0.0, -1.7313]], "total_site_moment_bohr_magnetons": 0.0, "start_made_by": "relaxation in the learned potential PET-MAD", "start_angstrom": {"symbols": ["Ti", "Ti", "Ti", "Ti", "Ti", "Ti", "Ti", "Ti", "Ti", "Ti", "Ti", "Ti", "Ti", "Ti", "Ti", "Ti", "Ti", "Ti", "Ti", "Ti", "Ti", "Ti", "Ti", "Ti", "Ti", "Ti", "Ti", "Ti", "Ti", "Ti", "Ti", "Ti", "Ti", "Ti", "Ti", "Ti", "Ti", "Ti", "Ti", "Ti", "Ti", "Ti", "Ti", "Ti", "Ti", "Ti", "Ti", "Ti", "Ti", "Ti", "Ti", "Ti", "Ti", "Ti", "Ti", "Ti", "Ti", "Ti", "Ti", "Ti", "Ti", "Ti", "Ti", "Ti", "Ti", "Ti", "Ti", "Ti", "Ti", "Ti", "Ti", "Ti", "Ti", "Ti", "Ti", "Ti", "Ti", "Ti", "Ti", "Ti", "Ti", "Ti", "Ti", "Ti", "Ti", "Ti", "Ti", "Ti", "Ti", "Ti", "Ti", "Ti", "Ti", "Ti", "Ti", "Ti", "S"], "cell": [[11.7404, 0.0, 0.0], [-5.8702, 10.167485, 0.0], [0.0, 0.0, 13.9107]], "positions": [[-0.125607, -0.068904, -0.196403], [-0.125607, 1.771263, 2.524365], [-0.020802, -0.008394, 4.679456], [-0.000224, 1.698873, 6.987767], [-0.000224, 0.003486, 9.250894], [-0.020802, 1.710754, 11.559205], [-1.487548, 2.55758, 0.02174], [-1.484208, 4.244751, 2.340753], [-1.526328, 2.57997, 4.724008], [-1.461887, 4.251804, 6.984983], [-1.476087, 2.550963, 9.288395], [-1.450313, 4.230996, 11.613507], [-2.936583, 5.086502, 0.017027], [-2.939374, 6.765172, 2.340753], [-2.926021, 5.0926, 4.674908], [-2.922105, 6.780976, 6.984983], [-2.940479, 5.084253, 9.30153], [-2.934338, 6.801403, 11.613507], [-4.402176, 7.605864, 0.02174], [-4.402176, 9.178498, 2.524365], [-4.402176, 7.561085, 4.724008], [-4.402176, 9.323278, 6.987767], [-4.402176, 7.619099, 9.288395], [-4.402176, 9.299516, 11.559205], [3.061655, -0.068904, -0.196403], [3.061655, 1.771263, 2.524365], [2.95685, -0.008394, 4.679456], [2.936272, 1.698873, 6.987767], [2.936272, 0.003486, 9.250894], [2.95685, 1.710754, 11.559205], [1.468024, 2.691347, -0.196403], [1.468024, 4.263981, 2.306221], [1.468024, 2.570328, 4.679456], [1.468024, 4.250746, 6.950266], [1.468024, 2.546567, 9.250894], [1.468024, 4.30876, 11.514653], [0.005222, 5.104673, -0.012792], [0.002431, 6.783343, 2.310934], [0.000186, 5.068442, 4.625154], [0.006327, 6.785592, 6.937131], [-0.012047, 5.088869, 9.253678], [-0.008131, 6.777245, 11.563753], [-1.449944, 7.625094, -0.012792], [-1.446604, 9.312264, 2.306221], [-1.483839, 7.638849, 4.625154], [-1.458066, 9.318882, 6.950266], [-1.472265, 7.618041, 9.253678], [-1.407824, 9.289875, 11.514653], [5.883058, -0.008743, -0.012792], [5.883058, 1.711102, 2.340753], [5.854199, 0.013734, 4.625154], [5.878006, 1.688245, 6.984983], [5.878006, 0.014115, 9.253678], [5.854199, 1.688626, 11.613507], [4.423596, 2.55758, 0.02174], [4.420256, 4.244751, 2.340753], [4.462376, 2.57997, 4.724008], [4.397935, 4.251804, 6.984983], [4.412134, 2.550963, 9.288395], [4.386361, 4.230996, 11.613507], [2.930826, 5.104673, -0.012792], [2.933617, 6.783343, 2.310934], [2.935862, 5.068442, 4.625154], [2.929721, 6.785592, 6.937131], [2.948095, 5.088869, 9.253678], [2.944179, 6.777245, 11.563753], [1.468024, 7.629503, -0.0182], [1.468024, 9.321824, 2.310934], [1.468024, 7.629503, 4.623512], [1.468024, 9.317326, 6.937131], [1.468024, 7.629503, 9.265592], [1.468024, 9.33402, 11.563753], [8.79339, -0.008743, -0.012792], [8.79339, 1.711102, 2.340753], [8.822249, 0.013734, 4.625154], [8.798442, 1.688245, 6.984983], [8.798442, 0.014115, 9.253678], [8.822249, 1.688626, 11.613507], [7.338224, 2.54802, 0.017027], [7.338224, 4.240341, 2.346161], [7.338224, 2.535824, 4.674908], [7.338224, 4.240341, 6.973069], [7.338224, 2.552519, 9.30153], [7.338224, 4.240341, 11.615149], [5.872631, 5.086502, 0.017027], [5.875422, 6.765172, 2.340753], [5.862069, 5.0926, 4.674908], [5.858153, 6.780976, 6.984983], [5.876527, 5.084253, 9.30153], [5.870386, 6.801403, 11.613507], [4.385992, 7.625094, -0.012792], [4.382652, 9.312264, 2.306221], [4.419887, 7.638849, 4.625154], [4.394113, 9.318882, 6.950266], [4.408313, 7.618041, 9.253678], [4.343872, 9.289875, 11.514653], [1.468024, 0.85118, 1.163981]]}, "relaxed_by_dft_angstrom": {"symbols": ["Ti", "Ti", "Ti", "Ti", "Ti", "Ti", "Ti", "Ti", "Ti", "Ti", "Ti", "Ti", "Ti", "Ti", "Ti", "Ti", "Ti", "Ti", "Ti", "Ti", "Ti", "Ti", "Ti", "Ti", "Ti", "Ti", "Ti", "Ti", "Ti", "Ti", "Ti", "Ti", "Ti", "Ti", "Ti", "Ti", "Ti", "Ti", "Ti", "Ti", "Ti", "Ti", "Ti", "Ti", "Ti", "Ti", "Ti", "Ti", "Ti", "Ti", "Ti", "Ti", "Ti", "Ti", "Ti", "Ti", "Ti", "Ti", "Ti", "Ti", "Ti", "Ti", "Ti", "Ti", "Ti", "Ti", "Ti", "Ti", "Ti", "Ti", "Ti", "Ti", "Ti", "Ti", "Ti", "Ti", "Ti", "Ti", "Ti", "Ti", "Ti", "Ti", "Ti", "Ti", "Ti", "Ti", "Ti", "Ti", "Ti", "Ti", "Ti", "Ti", "Ti", "Ti", "Ti", "Ti", "S"], "cell": [[11.7404, 0.0, 0.0], [-5.8702, 10.167485, 0.0], [0.0, 0.0, 13.9107]], "positions": [[-0.116995, -0.063931, -0.199423], [-0.116995, 1.766291, 2.527385], [-0.032826, -0.015337, 4.672305], [0.001757, 1.69773, 6.985707], [0.001757, 0.00463, 9.252954], [-0.032826, 1.717696, 11.566357], [-1.481839, 2.554284, -0.007893], [-1.491015, 4.247777, 2.343623], [-1.532452, 2.583505, 4.713143], [-1.468258, 4.253185, 6.983656], [-1.467617, 2.546073, 9.273237], [-1.458365, 4.239417, 11.59546], [-2.935425, 5.08717, 0.003451], [-2.940157, 6.757763, 2.343623], [-2.924655, 5.093389, 4.670378], [-2.924094, 6.774767, 6.983656], [-2.944672, 5.081832, 9.288189], [-2.931071, 6.790219, 11.59546], [-4.402176, 7.612456, -0.007893], [-4.402176, 9.188442, 2.527385], [-4.402176, 7.554014, 4.713143], [-4.402176, 9.325565, 6.985707], [-4.402176, 7.628878, 9.273237], [-4.402176, 9.285632, 11.566357], [3.053043, -0.063931, -0.199423], [3.053043, 1.766291, 2.527385], [2.968874, -0.015337, 4.672305], [2.934291, 1.69773, 6.985707], [2.934291, 0.00463, 9.252954], [2.968874, 1.717696, 11.566357], [1.468024, 2.681402, -0.199423], [1.468024, 4.257388, 2.335855], [1.468024, 2.584213, 4.672305], [1.468024, 4.240966, 6.965424], [1.468024, 2.544279, 9.252954], [1.468024, 4.315831, 11.525518], [0.006005, 5.112082, -0.015662], [0.001273, 6.782674, 2.324511], [-0.003081, 5.079626, 4.643201], [0.01052, 6.788013, 6.950472], [-0.010058, 5.095077, 9.255005], [-0.009497, 6.776456, 11.568283], [-1.443137, 7.622068, -0.015662], [-1.452313, 9.315561, 2.335855], [-1.475787, 7.630428, 4.643201], [-1.466535, 9.323772, 6.965424], [-1.465894, 7.61666, 9.255005], [-1.4017, 9.286339, 11.525518], [5.889083, -0.013125, -0.015662], [5.889083, 1.715485, 2.343623], [5.865518, 0.010971, 4.643201], [5.882388, 1.693072, 6.983656], [5.882388, 0.009288, 9.255005], [5.865518, 1.691389, 11.59546], [4.417887, 2.554284, -0.007893], [4.427063, 4.247777, 2.343623], [4.4685, 2.583505, 4.713143], [4.404306, 4.253185, 6.983656], [4.403665, 2.546073, 9.273237], [4.394413, 4.239417, 11.59546], [2.930043, 5.112082, -0.015662], [2.934775, 6.782674, 2.324511], [2.939129, 5.079626, 4.643201], [2.925528, 6.788013, 6.950472], [2.946106, 5.095077, 9.255005], [2.945545, 6.776456, 11.568283], [1.468024, 7.629503, -0.018511], [1.468024, 9.323161, 2.324511], [1.468024, 7.629503, 4.624794], [1.468024, 9.312484, 6.950472], [1.468024, 7.629503, 9.280224], [1.468024, 9.335598, 11.568283], [8.787365, -0.013125, -0.015662], [8.787365, 1.715485, 2.343623], [8.81093, 0.010971, 4.643201], [8.79406, 1.693072, 6.983656], [8.79406, 0.009288, 9.255005], [8.81093, 1.691389, 11.59546], [7.338224, 2.546684, 0.003451], [7.338224, 4.240342, 2.346472], [7.338224, 2.534247, 4.670378], [7.338224, 4.240342, 6.958437], [7.338224, 2.557361, 9.288189], [7.338224, 4.240342, 11.613867], [5.871473, 5.08717, 0.003451], [5.876205, 6.757763, 2.343623], [5.860703, 5.093389, 4.670378], [5.860142, 6.774767, 6.983656], [5.88072, 5.081832, 9.288189], [5.867119, 6.790219, 11.59546], [4.379185, 7.622068, -0.015662], [4.388361, 9.315561, 2.335855], [4.411835, 7.630428, 4.643201], [4.402583, 9.323772, 6.965424], [4.401942, 7.61666, 9.255005], [4.337748, 9.286339, 11.525518], [1.468024, 0.85118, 1.163981]]}}, {"cell": "grain with one S", "site": "in place of one Ti, 10 neighbours at 2.59–2.81 Å and the next at 3.57", "energy_from_the_grain_eV": 0.924, "k_mesh": [5, 5, 4], "energy_eV": -238822.0453988445, "stress_GPa": [[1.3735, -0.0, -0.0], [-0.0, -0.8705, -0.0], [-0.0, -0.0, 0.8531]], "total_site_moment_bohr_magnetons": 0.0, "start_made_by": "relaxation in the learned potential PET-MAD", "start_angstrom": {"symbols": ["S", "Ti", "Ti", "Ti", "Ti", "Ti", "Ti", "Ti", "Ti", "Ti", "Ti", "Ti", "Ti", "Ti", "Ti", "Ti", "Ti", "Ti", "Ti", "Ti", "Ti", "Ti", "Ti", "Ti", "Ti", "Ti", "Ti", "Ti", "Ti", "Ti", "Ti", "Ti", "Ti", "Ti", "Ti", "Ti", "Ti", "Ti", "Ti", "Ti", "Ti", "Ti", "Ti", "Ti", "Ti", "Ti", "Ti", "Ti", "Ti", "Ti", "Ti", "Ti", "Ti", "Ti", "Ti", "Ti", "Ti", "Ti", "Ti", "Ti", "Ti", "Ti", "Ti", "Ti", "Ti", "Ti", "Ti", "Ti", "Ti", "Ti", "Ti", "Ti", "Ti", "Ti", "Ti", "Ti", "Ti", "Ti", "Ti", "Ti", "Ti", "Ti", "Ti", "Ti", "Ti", "Ti", "Ti", "Ti", "Ti", "Ti", "Ti", "Ti", "Ti", "Ti", "Ti", "Ti"], "cell": [[11.7404, 0.0, 0.0], [-5.8702, 10.167485, 0.0], [0.0, 0.0, 13.9107]], "positions": [[0.000946, -0.457449, 0.00488], [0.000946, 1.473959, 1.785814], [0.000946, 0.079095, 4.507818], [0.000946, 1.689549, 6.96023], [0.000946, 0.079095, 9.412643], [0.000946, 1.473959, 12.134647], [-1.612038, 2.828407, 0.00488], [-1.410527, 4.286646, 2.353065], [-1.412573, 2.570651, 4.603364], [-1.454503, 4.243803, 6.96023], [-1.412573, 2.570651, 9.317097], [-1.410527, 4.286646, 11.567396], [-2.916414, 5.186033, 0.00488], [-2.930812, 6.785254, 2.338269], [-2.950229, 5.075714, 4.639339], [-2.925795, 6.791907, 6.96023], [-2.950229, 5.075714, 9.281122], [-2.930812, 6.785254, 11.582192], [-4.455667, 7.540325, 0.00488], [-4.434629, 9.24403, 2.320556], [-4.431997, 7.62258, 4.649792], [-4.443701, 9.316422, 6.96023], [-4.431997, 7.62258, 9.270669], [-4.434629, 9.24403, 11.599905], [2.588376, 0.160215, 0.00488], [2.850899, 1.677795, 2.333727], [2.91832, -0.015952, 4.645345], [2.895453, 1.706205, 6.96023], [2.91832, -0.015952, 9.275116], [2.850899, 1.677795, 11.586733], [1.613929, 2.828407, 0.00488], [1.412418, 4.286646, 2.353065], [1.414464, 2.570651, 4.603364], [1.456394, 4.243803, 6.96023], [1.414464, 2.570651, 9.317097], [1.412418, 4.286646, 11.567396], [0.000946, 5.22113, 0.00488], [0.000946, 6.897871, 2.291147], [0.000946, 5.170713, 4.650493], [0.000946, 6.833129, 6.96023], [0.000946, 5.170713, 9.269968], [0.000946, 6.897871, 11.629314], [-1.564653, 7.730949, 0.00488], [-1.528023, 9.410573, 2.275357], [-1.485757, 7.659587, 4.626859], [-1.477205, 9.34497, 6.96023], [-1.485757, 7.659587, 9.293602], [-1.528023, 9.410573, 11.645104], [5.871146, 0.036595, 0.00488], [5.871146, 1.71988, 2.347509], [5.871146, -0.017216, 4.619842], [5.871146, 1.695102, 6.96023], [5.871146, -0.017216, 9.300619], [5.871146, 1.71988, 11.572952], [4.401363, 2.427445, 0.00488], [4.34275, 4.188778, 2.290908], [4.372361, 2.517002, 4.643526], [4.394573, 4.221096, 6.96023], [4.372361, 2.517002, 9.276935], [4.34275, 4.188778, 11.629553], [2.918305, 5.186033, 0.00488], [2.932704, 6.785254, 2.338269], [2.95212, 5.075714, 4.639339], [2.927686, 6.791907, 6.96023], [2.95212, 5.075714, 9.281122], [2.932704, 6.785254, 11.582192], [1.566545, 7.730949, 0.00488], [1.529915, 9.410573, 2.275357], [1.487648, 7.659587, 4.626859], [1.479096, 9.34497, 6.96023], [1.487648, 7.659587, 9.293602], [1.529915, 9.410573, 11.645104], [9.153915, 0.160215, 0.00488], [8.891392, 1.677795, 2.333727], [8.823972, -0.015952, 4.645345], [8.846838, 1.706205, 6.96023], [8.823972, -0.015952, 9.275116], [8.891392, 1.677795, 11.586733], [7.340928, 2.427445, 0.00488], [7.399541, 4.188778, 2.290908], [7.36993, 2.517002, 4.643526], [7.347718, 4.221096, 6.96023], [7.36993, 2.517002, 9.276935], [7.399541, 4.188778, 11.629553], [5.871146, 5.008704, 0.00488], [5.871146, 6.629982, 2.361477], [5.871146, 5.003184, 4.63211], [5.871146, 6.715293, 6.96023], [5.871146, 5.003184, 9.288351], [5.871146, 6.629982, 11.558984], [4.457558, 7.540325, 0.00488], [4.43652, 9.24403, 2.320556], [4.433889, 7.62258, 4.649792], [4.445592, 9.316422, 6.96023], [4.433889, 7.62258, 9.270669], [4.43652, 9.24403, 11.599905]]}, "relaxed_by_dft_angstrom": {"symbols": ["S", "Ti", "Ti", "Ti", "Ti", "Ti", "Ti", "Ti", "Ti", "Ti", "Ti", "Ti", "Ti", "Ti", "Ti", "Ti", "Ti", "Ti", "Ti", "Ti", "Ti", "Ti", "Ti", "Ti", "Ti", "Ti", "Ti", "Ti", "Ti", "Ti", "Ti", "Ti", "Ti", "Ti", "Ti", "Ti", "Ti", "Ti", "Ti", "Ti", "Ti", "Ti", "Ti", "Ti", "Ti", "Ti", "Ti", "Ti", "Ti", "Ti", "Ti", "Ti", "Ti", "Ti", "Ti", "Ti", "Ti", "Ti", "Ti", "Ti", "Ti", "Ti", "Ti", "Ti", "Ti", "Ti", "Ti", "Ti", "Ti", "Ti", "Ti", "Ti", "Ti", "Ti", "Ti", "Ti", "Ti", "Ti", "Ti", "Ti", "Ti", "Ti", "Ti", "Ti", "Ti", "Ti", "Ti", "Ti", "Ti", "Ti", "Ti", "Ti", "Ti", "Ti", "Ti", "Ti"], "cell": [[11.7404, 0.0, 0.0], [-5.8702, 10.167485, 0.0], [0.0, 0.0, 13.9107]], "positions": [[0.000946, -0.403912, 0.00488], [0.000946, 1.46406, 1.827037], [0.000946, 0.080202, 4.536296], [0.000946, 1.708225, 6.96023], [0.000946, 0.080202, 9.384165], [0.000946, 1.46406, 12.093423], [-1.565171, 2.806942, 0.00488], [-1.418747, 4.293, 2.354732], [-1.4091, 2.559719, 4.601417], [-1.464899, 4.232544, 6.96023], [-1.4091, 2.559719, 9.319043], [-1.418747, 4.293, 11.565729], [-2.922194, 5.164744, 0.00488], [-2.955388, 6.780565, 2.34285], [-2.953954, 5.080547, 4.644769], [-2.905611, 6.791922, 6.96023], [-2.953954, 5.080547, 9.275691], [-2.955388, 6.780565, 11.577611], [-4.468252, 7.585289, 0.00488], [-4.427214, 9.227575, 2.3535], [-4.43021, 7.623676, 4.662884], [-4.44263, 9.329267, 6.96023], [-4.43021, 7.623676, 9.257577], [-4.427214, 9.227575, 11.566961], [2.6318, 0.136299, 0.00488], [2.871598, 1.687681, 2.332325], [2.930678, -0.008989, 4.639432], [2.892621, 1.712322, 6.96023], [2.930678, -0.008989, 9.281029], [2.871598, 1.687681, 11.588135], [1.567062, 2.806942, 0.00488], [1.420639, 4.293, 2.354732], [1.410992, 2.559719, 4.601417], [1.46679, 4.232544, 6.96023], [1.410992, 2.559719, 9.319043], [1.420639, 4.293, 11.565729], [0.000946, 5.195524, 0.00488], [0.000946, 6.858473, 2.294182], [0.000946, 5.169901, 4.672269], [0.000946, 6.847231, 6.96023], [0.000946, 5.169901, 9.248192], [0.000946, 6.858473, 11.626279], [-1.542444, 7.702017, 0.00488], [-1.515058, 9.388217, 2.268562], [-1.479265, 7.659656, 4.62166], [-1.479767, 9.344054, 6.96023], [-1.479265, 7.659656, 9.298801], [-1.515058, 9.388217, 11.651899], [5.871146, 0.044488, 0.00488], [5.871146, 1.711105, 2.356272], [5.871146, -0.017139, 4.627105], [5.871146, 1.691168, 6.96023], [5.871146, -0.017139, 9.293356], [5.871146, 1.711105, 11.564189], [4.405541, 2.460232, 0.00488], [4.360982, 4.188684, 2.296768], [4.373299, 2.532273, 4.646957], [4.405968, 4.235345, 6.96023], [4.373299, 2.532273, 9.273504], [4.360982, 4.188684, 11.623692], [2.924085, 5.164744, 0.00488], [2.957279, 6.780565, 2.34285], [2.955845, 5.080547, 4.644769], [2.907503, 6.791922, 6.96023], [2.955845, 5.080547, 9.275691], [2.957279, 6.780565, 11.577611], [1.544335, 7.702017, 0.00488], [1.51695, 9.388217, 2.268562], [1.481156, 7.659656, 4.62166], [1.481658, 9.344054, 6.96023], [1.481156, 7.659656, 9.298801], [1.51695, 9.388217, 11.651899], [9.110491, 0.136299, 0.00488], [8.870693, 1.687681, 2.332325], [8.811613, -0.008989, 4.639432], [8.84967, 1.712322, 6.96023], [8.811613, -0.008989, 9.281029], [8.870693, 1.687681, 11.588135], [7.33675, 2.460232, 0.00488], [7.38131, 4.188684, 2.296768], [7.368992, 2.532273, 4.646957], [7.336324, 4.235345, 6.96023], [7.368992, 2.532273, 9.273504], [7.38131, 4.188684, 11.623692], [5.871146, 5.019836, 0.00488], [5.871146, 6.651679, 2.35405], [5.871146, 5.017514, 4.626077], [5.871146, 6.716652, 6.96023], [5.871146, 5.017514, 9.294383], [5.871146, 6.651679, 11.56641], [4.470144, 7.585289, 0.00488], [4.429106, 9.227575, 2.3535], [4.432102, 7.623676, 4.662884], [4.444521, 9.329267, 6.96023], [4.432102, 7.623676, 9.257577], [4.429106, 9.227575, 11.566961]]}}, {"cell": "clean Σ13(31-40) tilt boundary", "k_mesh": [4, 3, 2], "energy_eV": -280478.9120762817, "stress_GPa": [[-3.136, -0.0759, -0.1435], [-0.0759, -0.3206, -0.0244], [-0.1435, -0.0244, -0.8672]], "total_site_moment_bohr_magnetons": 0.0, "start_made_by": "relaxation in the learned potential PET-MAD", "start_angstrom": {"symbols": ["Ti", "Ti", "Ti", "Ti", "Ti", "Ti", "Ti", "Ti", "Ti", "Ti", "Ti", "Ti", "Ti", "Ti", "Ti", "Ti", "Ti", "Ti", "Ti", "Ti", "Ti", "Ti", "Ti", "Ti", "Ti", "Ti", "Ti", "Ti", "Ti", "Ti", "Ti", "Ti", "Ti", "Ti", "Ti", "Ti", "Ti", "Ti", "Ti", "Ti", "Ti", "Ti", "Ti", "Ti", "Ti", "Ti", "Ti", "Ti", "Ti", "Ti", "Ti", "Ti", "Ti", "Ti", "Ti", "Ti", "Ti", "Ti", "Ti", "Ti", "Ti", "Ti", "Ti", "Ti", "Ti", "Ti", "Ti", "Ti", "Ti", "Ti", "Ti", "Ti", "Ti", "Ti", "Ti", "Ti", "Ti", "Ti", "Ti", "Ti", "Ti", "Ti", "Ti", "Ti", "Ti", "Ti", "Ti", "Ti", "Ti", "Ti", "Ti", "Ti", "Ti", "Ti", "Ti", "Ti", "Ti", "Ti", "Ti", "Ti", "Ti", "Ti", "Ti", "Ti", "Ti", "Ti", "Ti", "Ti", "Ti", "Ti", "Ti", "Ti"], "cell": [[9.2738, 0.0, 0.0], [0.0, 10.582654, 0.0], [2.086605, -4.938572, 19.524311]], "positions": [[8.28454, 0.054344, 15.128377], [10.50137, 6.194177, 14.885966], [7.538523, 2.852863, 15.818952], [10.363365, -1.494287, 15.483573], [8.005874, 5.680644, 16.382661], [10.213457, 1.228113, 16.4364], [7.984972, -2.030272, 17.153544], [10.044853, 4.093215, 16.814181], [7.900077, 0.761094, 18.014877], [10.309619, -3.689929, 17.655989], [7.80404, 3.67524, 18.53224], [10.24223, -0.876169, 18.376243], [7.956606, -4.107916, 19.294708], [10.191912, 2.090138, 19.084585], [1.199149, 3.616692, 0.462917], [3.434455, 9.814746, 0.252795], [1.148831, 6.582999, 1.17126], [3.587021, 2.03159, 1.015263], [1.081442, 9.396759, 1.891513], [3.490984, 4.945736, 1.532626], [1.346208, 1.613615, 2.733321], [3.40609, 7.737102, 2.393959], [1.177604, 4.478717, 3.111103], [3.385187, 0.026186, 3.164842], [1.027696, 7.201117, 4.06393], [3.852539, 2.853967, 3.72855], [0.889691, -0.487348, 4.661536], [3.106521, 5.652486, 4.419126], [9.22433, 2.667513, 14.161333], [3.19349, -2.632634, 14.402546], [8.777668, 5.357126, 13.477312], [1.925109, 0.89383, 13.749151], [9.54044, -2.452385, 12.815077], [2.073404, 3.833525, 13.125368], [9.078475, 0.382243, 12.218897], [2.203842, 6.518549, 12.106542], [9.113709, 3.333952, 11.418415], [2.378839, -1.214925, 11.834881], [9.151986, 6.068601, 10.530876], [2.144233, 1.670867, 11.042547], [9.231581, -1.655996, 10.125378], [2.240914, 4.457767, 10.149531], [9.150147, 1.249063, 9.397972], [2.15948, 7.362826, 9.422124], [9.246828, 4.035963, 8.504955], [2.239075, -0.361771, 9.016626], [9.012222, 6.921755, 7.712621], [2.277352, 2.372878, 8.129088], [9.187219, -0.811719, 7.44096], [2.312587, 5.324586, 7.328606], [9.317657, 1.873305, 6.422135], [1.850622, 8.159215, 6.732426], [9.465952, 4.813, 5.798351], [2.613393, 0.349703, 6.07019], [8.197571, 8.339464, 5.144956], [2.166732, 3.039317, 5.38617], [3.64764, 0.054344, 15.128377], [5.86447, 6.194177, 14.885966], [2.901623, 2.852863, 15.818952], [5.726465, -1.494287, 15.483573], [3.368974, 5.680644, 16.382661], [5.576557, 1.228113, 16.4364], [3.348072, -2.030272, 17.153544], [5.407953, 4.093215, 16.814181], [3.263177, 0.761094, 18.014877], [5.672719, -3.689929, 17.655989], [3.16714, 3.67524, 18.53224], [5.60533, -0.876169, 18.376243], [3.319706, -4.107916, 19.294708], [5.555012, 2.090138, 19.084585], [5.836049, 3.616692, 0.462917], [8.071355, 9.814746, 0.252795], [5.785731, 6.582999, 1.17126], [8.223921, 2.03159, 1.015263], [5.718342, 9.396759, 1.891513], [8.127884, 4.945736, 1.532626], [5.983108, 1.613615, 2.733321], [8.04299, 7.737102, 2.393959], [5.814504, 4.478717, 3.111103], [8.022087, 0.026186, 3.164842], [5.664596, 7.201117, 4.06393], [8.489439, 2.853967, 3.72855], [5.526591, -0.487348, 4.661536], [7.743421, 5.652486, 4.419126], [4.58743, 2.667513, 14.161333], [7.83039, -2.632634, 14.402546], [4.140768, 5.357126, 13.477312], [6.562009, 0.89383, 13.749151], [4.90354, -2.452385, 12.815077], [6.710304, 3.833525, 13.125368], [4.441575, 0.382243, 12.218897], [6.840742, 6.518549, 12.106542], [4.476809, 3.333952, 11.418415], [7.015739, -1.214925, 11.834881], [4.515086, 6.068601, 10.530876], [6.781133, 1.670867, 11.042547], [4.594681, -1.655996, 10.125378], [6.877814, 4.457767, 10.149531], [4.513247, 1.249063, 9.397972], [6.79638, 7.362826, 9.422124], [4.609928, 4.035963, 8.504955], [6.875975, -0.361771, 9.016626], [4.375322, 6.921755, 7.712621], [6.914252, 2.372878, 8.129088], [4.550319, -0.811719, 7.44096], [6.949487, 5.324586, 7.328606], [4.680757, 1.873305, 6.422135], [6.487522, 8.159215, 6.732426], [4.829052, 4.813, 5.798351], [7.250293, 0.349703, 6.07019], [3.560671, 8.339464, 5.144956], [6.803632, 3.039317, 5.38617]]}, "relaxed_by_dft_angstrom": {"symbols": ["Ti", "Ti", "Ti", "Ti", "Ti", "Ti", "Ti", "Ti", "Ti", "Ti", "Ti", "Ti", "Ti", "Ti", "Ti", "Ti", "Ti", "Ti", "Ti", "Ti", "Ti", "Ti", "Ti", "Ti", "Ti", "Ti", "Ti", "Ti", "Ti", "Ti", "Ti", "Ti", "Ti", "Ti", "Ti", "Ti", "Ti", "Ti", "Ti", "Ti", "Ti", "Ti", "Ti", "Ti", "Ti", "Ti", "Ti", "Ti", "Ti", "Ti", "Ti", "Ti", "Ti", "Ti", "Ti", "Ti", "Ti", "Ti", "Ti", "Ti", "Ti", "Ti", "Ti", "Ti", "Ti", "Ti", "Ti", "Ti", "Ti", "Ti", "Ti", "Ti", "Ti", "Ti", "Ti", "Ti", "Ti", "Ti", "Ti", "Ti", "Ti", "Ti", "Ti", "Ti", "Ti", "Ti", "Ti", "Ti", "Ti", "Ti", "Ti", "Ti", "Ti", "Ti", "Ti", "Ti", "Ti", "Ti", "Ti", "Ti", "Ti", "Ti", "Ti", "Ti", "Ti", "Ti", "Ti", "Ti", "Ti", "Ti", "Ti", "Ti"], "cell": [[9.2738, 0.0, 0.0], [0.0, 10.582654, 0.0], [2.086605, -4.938572, 19.524311]], "positions": [[8.266245, -0.003844, 15.125327], [10.488684, 6.119645, 14.911225], [7.601742, 2.863128, 15.837667], [10.343627, -1.551484, 15.533203], [7.991599, 5.681297, 16.443662], [10.244124, 1.194685, 16.413109], [7.950306, -2.040427, 17.19225], [10.093816, 4.073308, 16.882448], [7.910004, 0.767075, 17.980974], [10.285554, -3.683872, 17.661337], [7.833141, 3.657098, 18.557568], [10.222191, -0.878294, 18.394464], [7.947344, -4.088056, 19.29952], [10.214422, 2.043683, 19.083473], [1.176639, 3.663147, 0.464029], [3.443718, 9.794886, 0.247982], [1.16887, 6.585124, 1.153038], [3.55792, 2.049732, 0.989935], [1.105507, 9.390702, 1.886165], [3.481057, 4.939755, 1.566528], [1.297245, 1.633522, 2.665054], [3.440755, 7.747257, 2.355253], [1.146937, 4.512145, 3.134393], [3.399462, 0.025533, 3.103841], [1.047434, 7.258314, 4.0143], [3.789319, 2.843702, 3.709835], [0.902377, -0.412815, 4.636277], [3.124816, 5.710673, 4.422176], [9.23041, 2.62554, 14.116963], [3.206888, -2.692462, 14.452464], [8.82481, 5.311663, 13.444288], [1.936064, 0.812288, 13.72427], [9.512648, -2.419723, 12.813399], [2.11737, 3.764682, 13.100728], [9.10428, 0.410212, 12.159538], [2.169004, 6.491472, 12.125931], [9.143169, 3.333716, 11.389454], [2.366476, -1.235673, 11.780823], [9.128286, 6.096689, 10.534258], [2.159727, 1.670412, 11.020416], [9.245279, -1.649528, 10.119512], [2.241889, 4.450624, 10.15898], [9.149172, 1.256206, 9.388523], [2.145783, 7.356358, 9.427991], [9.231334, 4.036418, 8.527087], [2.262776, -0.389859, 9.013244], [9.024585, 6.942502, 7.76668], [2.247892, 2.373114, 8.158049], [9.222057, -0.784643, 7.421572], [2.286781, 5.296618, 7.387965], [9.273691, 1.942148, 6.446775], [1.878413, 8.126553, 6.734103], [9.454997, 4.894541, 5.823233], [2.566251, 0.395167, 6.103214], [8.184173, 8.399292, 5.095038], [2.160651, 3.08129, 5.43054], [3.629345, -0.003844, 15.125327], [5.851784, 6.119645, 14.911225], [2.964842, 2.863128, 15.837667], [5.706727, -1.551484, 15.533203], [3.354699, 5.681297, 16.443662], [5.607224, 1.194685, 16.413109], [3.313406, -2.040427, 17.19225], [5.456916, 4.073308, 16.882448], [3.273104, 0.767075, 17.980974], [5.648654, -3.683872, 17.661337], [3.196241, 3.657098, 18.557568], [5.585291, -0.878294, 18.394464], [3.310444, -4.088056, 19.29952], [5.577522, 2.043683, 19.083473], [5.813539, 3.663147, 0.464029], [8.080618, 9.794886, 0.247982], [5.80577, 6.585124, 1.153038], [8.19482, 2.049732, 0.989935], [5.742407, 9.390702, 1.886165], [8.117957, 4.939755, 1.566528], [5.934145, 1.633522, 2.665054], [8.077655, 7.747257, 2.355253], [5.783837, 4.512145, 3.134393], [8.036362, 0.025533, 3.103841], [5.684334, 7.258314, 4.0143], [8.426219, 2.843702, 3.709835], [5.539277, -0.412815, 4.636277], [7.761716, 5.710673, 4.422176], [4.59351, 2.62554, 14.116963], [7.843788, -2.692462, 14.452464], [4.18791, 5.311663, 13.444288], [6.572964, 0.812288, 13.72427], [4.875748, -2.419723, 12.813399], [6.75427, 3.764682, 13.100728], [4.46738, 0.410212, 12.159538], [6.805904, 6.491472, 12.125931], [4.506269, 3.333716, 11.389454], [7.003376, -1.235673, 11.780823], [4.491386, 6.096689, 10.534258], [6.796627, 1.670412, 11.020416], [4.608379, -1.649528, 10.119512], [6.878789, 4.450624, 10.15898], [4.512272, 1.256206, 9.388523], [6.782683, 7.356358, 9.427991], [4.594434, 4.036418, 8.527087], [6.899676, -0.389859, 9.013244], [4.387685, 6.942502, 7.76668], [6.884792, 2.373114, 8.158049], [4.585157, -0.784643, 7.421572], [6.923681, 5.296618, 7.387965], [4.636791, 1.942148, 6.446775], [6.515313, 8.126553, 6.734103], [4.818097, 4.894541, 5.823233], [7.203151, 0.395167, 6.103214], [3.547273, 8.399292, 5.095038], [6.797551, 3.08129, 5.43054]]}}, {"cell": "Σ13(31-40) tilt boundary with one S", "site": "interstitial, 9 neighbours at 2.35–2.73 Å and the next at 3.79", "energy_from_the_grain_eV": -0.759, "k_mesh": [4, 3, 2], "energy_eV": -281387.72027696937, "stress_GPa": [[-3.5252, -0.3047, -0.4237], [-0.3047, -0.9238, -0.2017], [-0.4237, -0.2017, -1.741]], "total_site_moment_bohr_magnetons": 0.0, "start_made_by": "relaxation in the learned potential PET-MAD", "start_angstrom": {"symbols": ["Ti", "Ti", "Ti", "Ti", "Ti", "Ti", "Ti", "Ti", "Ti", "Ti", "Ti", "Ti", "Ti", "Ti", "Ti", "Ti", "Ti", "Ti", "Ti", "Ti", "Ti", "Ti", "Ti", "Ti", "Ti", "Ti", "Ti", "Ti", "Ti", "Ti", "Ti", "Ti", "Ti", "Ti", "Ti", "Ti", "Ti", "Ti", "Ti", "Ti", "Ti", "Ti", "Ti", "Ti", "Ti", "Ti", "Ti", "Ti", "Ti", "Ti", "Ti", "Ti", "Ti", "Ti", "Ti", "Ti", "Ti", "Ti", "Ti", "Ti", "Ti", "Ti", "Ti", "Ti", "Ti", "Ti", "Ti", "Ti", "Ti", "Ti", "Ti", "Ti", "Ti", "Ti", "Ti", "Ti", "Ti", "Ti", "Ti", "Ti", "Ti", "Ti", "Ti", "Ti", "Ti", "Ti", "Ti", "Ti", "Ti", "Ti", "Ti", "Ti", "Ti", "Ti", "Ti", "Ti", "Ti", "Ti", "Ti", "Ti", "Ti", "Ti", "Ti", "Ti", "Ti", "Ti", "Ti", "Ti", "Ti", "Ti", "Ti", "Ti", "S"], "cell": [[9.2738, 0.0, 0.0], [0.0, 10.582654, 0.0], [2.086605, -4.938572, 19.524311]], "positions": [[8.270811, 0.006413, 15.125572], [10.486545, 6.101602, 14.882566], [7.592228, 2.852814, 15.820179], [10.34945, -1.528829, 15.53031], [7.985108, 5.64945, 16.374878], [10.217718, 1.217051, 16.441458], [7.927174, -2.040561, 17.141311], [10.093941, 4.085813, 16.918092], [7.900293, 0.741922, 17.989725], [10.270714, -3.672095, 17.596088], [7.817162, 3.572321, 18.53647], [10.190174, -0.882942, 18.407649], [7.911358, -4.077052, 19.06392], [10.193379, 2.00732, 19.144288], [1.132499, 3.688255, 0.45377], [3.443339, 9.785736, 0.224919], [1.165054, 6.522631, 1.171187], [3.409325, 2.007227, 0.863251], [1.035927, 9.388268, 1.846125], [3.515307, 4.836806, 1.634095], [1.218948, 1.607499, 2.678257], [3.406708, 7.712263, 2.341714], [1.187669, 4.485306, 3.148235], [3.270946, -0.112125, 3.017549], [1.094446, 7.296767, 4.017054], [3.817724, 2.628724, 3.639105], [0.849273, -0.390914, 4.638512], [3.202613, 5.669513, 4.380343], [9.236664, 2.642522, 14.113957], [3.216566, -2.702426, 14.47426], [8.835909, 5.309394, 13.408844], [1.936534, 0.823318, 13.748135], [9.519263, -2.41614, 12.807882], [2.128201, 3.760808, 13.079447], [9.118846, 0.423761, 12.198701], [2.189349, 6.50081, 12.119489], [9.169751, 3.35071, 11.356414], [2.37877, -1.211321, 11.802296], [9.158216, 6.111312, 10.518923], [2.188943, 1.672289, 11.035329], [9.292365, -1.604884, 10.164229], [2.277249, 4.463781, 10.136735], [9.203579, 1.267033, 9.413471], [2.169669, 7.383615, 9.445667], [9.258169, 4.052193, 8.454579], [2.296037, -0.365793, 8.979572], [9.101865, 6.995276, 7.793783], [2.31347, 2.399972, 8.162786], [9.23964, -0.796218, 7.468521], [2.364817, 5.33102, 7.393438], [9.412235, 1.881459, 6.537573], [1.910348, 8.161025, 6.723575], [9.598047, 4.988426, 5.818923], [2.657654, 0.411384, 6.044399], [8.205073, 8.42215, 5.124951], [2.210225, 3.07803, 5.432651], [3.635116, 0.003483, 15.125227], [5.841444, 6.102383, 14.882764], [2.944278, 2.861376, 15.826688], [5.698627, -1.535062, 15.509537], [3.341043, 5.653035, 16.409891], [5.608745, 1.199952, 16.435535], [3.293777, -2.033229, 17.205787], [5.453571, 4.06662, 16.898782], [3.249217, 0.774411, 17.961345], [5.595259, -3.684032, 17.575485], [3.1689, 3.621552, 18.582322], [5.561265, -0.866844, 18.390335], [3.247547, -4.138497, 19.244118], [5.583984, 1.988541, 19.125202], [5.772936, 3.591881, 0.453855], [7.991451, 9.825177, 0.28461], [5.809609, 6.430659, 1.242142], [8.159013, 2.043696, 0.970243], [5.693413, 9.173594, 1.869561], [8.103172, 4.882804, 1.644992], [5.708838, 1.310494, 2.063136], [8.095143, 7.753028, 2.365656], [5.921884, 4.185397, 3.272977], [7.911676, 0.00942, 3.130279], [5.728962, 7.188221, 3.989072], [8.410293, 2.78793, 3.848827], [5.467822, -0.450881, 4.571126], [7.828811, 5.704445, 4.436184], [4.594537, 2.640739, 14.116373], [7.860636, -2.694782, 14.458371], [4.190034, 5.316272, 13.419496], [6.56621, 0.816011, 13.752475], [4.867397, -2.412791, 12.804627], [6.760326, 3.765248, 13.104085], [4.478078, 0.430521, 12.179131], [6.825187, 6.499143, 12.141999], [4.53919, 3.357358, 11.359747], [7.017529, -1.226255, 11.82376], [4.525808, 6.127146, 10.528145], [6.818771, 1.661412, 11.080008], [4.61361, -1.60743, 10.135207], [6.922138, 4.49173, 10.185354], [4.528003, 1.297717, 9.400065], [6.834363, 7.444541, 9.491106], [4.682218, 4.095094, 8.483694], [6.927884, -0.382953, 9.07846], [4.427998, 7.044459, 7.838398], [6.904546, 2.302609, 8.356277], [4.634442, -0.675251, 7.391605], [6.951975, 5.581265, 7.453594], [4.718946, 2.076868, 6.448816], [6.489703, 8.233903, 6.719706], [4.879865, 5.037779, 5.871318], [7.213912, 0.477469, 6.215241], [3.607093, 8.343288, 5.122761], [7.141788, 3.468536, 6.040944], [6.262817, 1.815978, 4.387022]]}, "relaxed_by_dft_angstrom": {"symbols": ["Ti", "Ti", "Ti", "Ti", "Ti", "Ti", "Ti", "Ti", "Ti", "Ti", "Ti", "Ti", "Ti", "Ti", "Ti", "Ti", "Ti", "Ti", "Ti", "Ti", "Ti", "Ti", "Ti", "Ti", "Ti", "Ti", "Ti", "Ti", "Ti", "Ti", "Ti", "Ti", "Ti", "Ti", "Ti", "Ti", "Ti", "Ti", "Ti", "Ti", "Ti", "Ti", "Ti", "Ti", "Ti", "Ti", "Ti", "Ti", "Ti", "Ti", "Ti", "Ti", "Ti", "Ti", "Ti", "Ti", "Ti", "Ti", "Ti", "Ti", "Ti", "Ti", "Ti", "Ti", "Ti", "Ti", "Ti", "Ti", "Ti", "Ti", "Ti", "Ti", "Ti", "Ti", "Ti", "Ti", "Ti", "Ti", "Ti", "Ti", "Ti", "Ti", "Ti", "Ti", "Ti", "Ti", "Ti", "Ti", "Ti", "Ti", "Ti", "Ti", "Ti", "Ti", "Ti", "Ti", "Ti", "Ti", "Ti", "Ti", "Ti", "Ti", "Ti", "Ti", "Ti", "Ti", "Ti", "Ti", "Ti", "Ti", "Ti", "Ti", "S"], "cell": [[9.2738, 0.0, 0.0], [0.0, 10.582654, 0.0], [2.086605, -4.938572, 19.524311]], "positions": [[8.28333, 0.000658, 15.109032], [10.49299, 6.090521, 14.884446], [7.589554, 2.840361, 15.829789], [10.348714, -1.533033, 15.525515], [7.982611, 5.63188, 16.36425], [10.209332, 1.203182, 16.436652], [7.909683, -2.062671, 17.124186], [10.088573, 4.070809, 16.918363], [7.885123, 0.722959, 17.986299], [10.273285, -3.679155, 17.587703], [7.803011, 3.566418, 18.52885], [10.177947, -0.905125, 18.377584], [7.912619, -4.106102, 19.082649], [10.176301, 2.005155, 19.133718], [1.132347, 3.689454, 0.438976], [3.424277, 9.760481, 0.228604], [1.143713, 6.531499, 1.191495], [3.418357, 1.994972, 0.854396], [1.029181, 9.397996, 1.862039], [3.498253, 4.812758, 1.610836], [1.252048, 1.615626, 2.685696], [3.396089, 7.713445, 2.34863], [1.164802, 4.478371, 3.122902], [3.26027, -0.081523, 3.052168], [1.070015, 7.332674, 4.0248], [3.850718, 2.683096, 3.696648], [0.805039, -0.355745, 4.687932], [3.181092, 5.638744, 4.344445], [9.242032, 2.644517, 14.116099], [3.216486, -2.7064, 14.476977], [8.847355, 5.313821, 13.415669], [1.94092, 0.821939, 13.760939], [9.523459, -2.412393, 12.80627], [2.139204, 3.773566, 13.09141], [9.1328, 0.436583, 12.202819], [2.200911, 6.498378, 12.133297], [9.182082, 3.371935, 11.367526], [2.386657, -1.201501, 11.803134], [9.18022, 6.121565, 10.527665], [2.195393, 1.6897, 11.061775], [9.295281, -1.598718, 10.163203], [2.317224, 4.47234, 10.131938], [9.216991, 1.272382, 9.44038], [2.187422, 7.395396, 9.464826], [9.277471, 4.070583, 8.479911], [2.307007, -0.351442, 9.002564], [9.097393, 7.057593, 7.818366], [2.32601, 2.422331, 8.175788], [9.261083, -0.74369, 7.476507], [2.356741, 5.35023, 7.392881], [9.402507, 1.924122, 6.569471], [1.926914, 8.170052, 6.750034], [9.576509, 4.99859, 5.827014], [2.661387, 0.404497, 6.051843], [8.157438, 8.421483, 5.125857], [2.144791, 3.038108, 5.393903], [3.64072, -0.006152, 15.116854], [5.843767, 6.09467, 14.882952], [2.940127, 2.84509, 15.835401], [5.699208, -1.551141, 15.488979], [3.335285, 5.630957, 16.394652], [5.591757, 1.17992, 16.435781], [3.291358, -2.04588, 17.192831], [5.443047, 4.045469, 16.89376], [3.230412, 0.758318, 17.970955], [5.591976, -3.716772, 17.570649], [3.161441, 3.612025, 18.585056], [5.547848, -0.890735, 18.368687], [3.257623, -4.159108, 19.224017], [5.558535, 1.975582, 19.11258], [5.765701, 3.574712, 0.410049], [8.00502, 9.806269, 0.265681], [5.774547, 6.460029, 1.210863], [8.192484, 2.026994, 0.967039], [5.681648, 9.224044, 1.856935], [8.080151, 4.872445, 1.594064], [5.765295, 1.405785, 2.153043], [8.062157, 7.739572, 2.373503], [5.919469, 4.207826, 3.255494], [7.886742, 0.020763, 3.194825], [5.704347, 7.132776, 4.00098], [8.447035, 2.784488, 3.838773], [5.442742, -0.496777, 4.554588], [7.859216, 5.68089, 4.37913], [4.591939, 2.635438, 14.113371], [7.868665, -2.695042, 14.450069], [4.205085, 5.317876, 13.419294], [6.558067, 0.814884, 13.764876], [4.864078, -2.415424, 12.79332], [6.769478, 3.764168, 13.113503], [4.492667, 0.430496, 12.174474], [6.839224, 6.496031, 12.146118], [4.55077, 3.35777, 11.365093], [7.026188, -1.216944, 11.833547], [4.541394, 6.133374, 10.539844], [6.83121, 1.678642, 11.080334], [4.625418, -1.608781, 10.130192], [6.938673, 4.504954, 10.191279], [4.529361, 1.294593, 9.416393], [6.845939, 7.43646, 9.513108], [4.741435, 4.120815, 8.43992], [6.931727, -0.362724, 9.075551], [4.43017, 7.037911, 7.861881], [6.937242, 2.303942, 8.31955], [4.618806, -0.685472, 7.377286], [6.992265, 5.616769, 7.402359], [4.73778, 2.01746, 6.435461], [6.513599, 8.262603, 6.759897], [4.850663, 5.042395, 5.868323], [7.254091, 0.471301, 6.191881], [3.589726, 8.291417, 5.113437], [7.056683, 3.469568, 5.986305], [6.243121, 1.828057, 4.417165]]}}, {"cell": "Σ13(31-40) tilt boundary with one S", "site": "interstitial, 9 neighbours at 2.38–2.71 Å and the next at 3.65", "energy_from_the_grain_eV": -0.741, "k_mesh": [4, 3, 2], "energy_eV": -281387.71192761674, "stress_GPa": [[-3.5207, -0.265, 0.0228], [-0.265, -1.0517, 0.2962], [0.0228, 0.2962, -1.5981]], "total_site_moment_bohr_magnetons": 0.0, "start_made_by": "relaxation in the learned potential PET-MAD", "start_angstrom": {"symbols": ["Ti", "Ti", "Ti", "Ti", "Ti", "Ti", "Ti", "Ti", "Ti", "Ti", "Ti", "Ti", "Ti", "Ti", "Ti", "Ti", "Ti", "Ti", "Ti", "Ti", "Ti", "Ti", "Ti", "Ti", "Ti", "Ti", "Ti", "Ti", "Ti", "Ti", "Ti", "Ti", "Ti", "Ti", "Ti", "Ti", "Ti", "Ti", "Ti", "Ti", "Ti", "Ti", "Ti", "Ti", "Ti", "Ti", "Ti", "Ti", "Ti", "Ti", "Ti", "Ti", "Ti", "Ti", "Ti", "Ti", "Ti", "Ti", "Ti", "Ti", "Ti", "Ti", "Ti", "Ti", "Ti", "Ti", "Ti", "Ti", "Ti", "Ti", "Ti", "Ti", "Ti", "Ti", "Ti", "Ti", "Ti", "Ti", "Ti", "Ti", "Ti", "Ti", "Ti", "Ti", "Ti", "Ti", "Ti", "Ti", "Ti", "Ti", "Ti", "Ti", "Ti", "Ti", "Ti", "Ti", "Ti", "Ti", "Ti", "Ti", "Ti", "Ti", "Ti", "Ti", "Ti", "Ti", "Ti", "Ti", "Ti", "Ti", "Ti", "Ti", "S"], "cell": [[9.2738, 0.0, 0.0], [0.0, 10.582654, 0.0], [2.086605, -4.938572, 19.524311]], "positions": [[8.275979, 0.033516, 15.101445], [10.489892, 6.150824, 14.902376], [7.601666, 2.900438, 15.816859], [10.342276, -1.501232, 15.549921], [7.989519, 5.728383, 16.429601], [10.245247, 1.219244, 16.416489], [7.950474, -1.971713, 17.211006], [10.100058, 4.105994, 16.853594], [7.915329, 0.808855, 17.958314], [10.291822, -3.615324, 17.621071], [7.847833, 3.704888, 18.494804], [10.212933, -0.815786, 18.449547], [7.970805, -3.995345, 19.239776], [10.239397, 2.061153, 19.055642], [1.1747, 3.720317, 0.496611], [3.458635, 9.844198, 0.189279], [1.211724, 6.571579, 1.123843], [3.56463, 2.047776, 0.9895], [1.159182, 9.450815, 1.838903], [3.497506, 4.959118, 1.673619], [1.307471, 1.647257, 2.634042], [3.485008, 7.765927, 2.345102], [1.129222, 4.536515, 3.16022], [3.415106, -0.009314, 3.140185], [1.17688, 7.239595, 4.028753], [3.799277, 2.796982, 3.754674], [0.945153, -0.426321, 4.579121], [3.193049, 5.651529, 4.623118], [9.223755, 2.651812, 14.122252], [3.212456, -2.664596, 14.492143], [8.832025, 5.343975, 13.426586], [1.934746, 0.847618, 13.720368], [9.507623, -2.383409, 12.829109], [2.108262, 3.779084, 13.124231], [9.111268, 0.422777, 12.144302], [2.137022, 6.525073, 12.158951], [9.11422, 3.321442, 11.418653], [2.364925, -1.217444, 11.805605], [9.111903, 6.100408, 10.503431], [2.161012, 1.694064, 11.006888], [9.226455, -1.66732, 10.131645], [2.197371, 4.444376, 10.23798], [9.147718, 1.235209, 9.363829], [2.146556, 7.374796, 9.435056], [9.189928, 3.975759, 8.580202], [2.265055, -0.394376, 9.058982], [9.003587, 6.913391, 7.730821], [2.277951, 2.379396, 8.119382], [9.308765, -0.843197, 7.427662], [2.176349, 5.215708, 7.543502], [9.262956, 1.936397, 6.484945], [1.951002, 8.033806, 6.7343], [9.455877, 4.876303, 5.843895], [2.526725, 0.298425, 6.154086], [8.348988, 8.455014, 5.049306], [2.055625, 2.957124, 5.366253], [3.632905, 0.031347, 15.123694], [5.844567, 6.162285, 14.905354], [2.966601, 2.891999, 15.84054], [5.713287, -1.489212, 15.557471], [3.346898, 5.712084, 16.465863], [5.620003, 1.228162, 16.428325], [3.31121, -1.98225, 17.217395], [5.458207, 4.10993, 16.872506], [3.288969, 0.801708, 17.956313], [5.654542, -3.618974, 17.634505], [3.215964, 3.663785, 18.558233], [5.590828, -0.829112, 18.457286], [3.332828, -4.032429, 19.263288], [5.601332, 2.067897, 19.098121], [5.812146, 3.735508, 0.552726], [8.124606, 9.855439, 0.161902], [5.845716, 6.651466, 1.10029], [8.214054, 2.07684, 0.958353], [5.771145, 9.504592, 1.710512], [8.080677, 4.991822, 1.678726], [5.948368, 1.740701, 2.61565], [8.240225, 7.852856, 2.267833], [5.651251, 4.705942, 3.365943], [8.033934, 0.056092, 3.055614], [5.914231, 7.645045, 3.611761], [8.413084, 2.886522, 3.697648], [5.623219, -0.366599, 4.533974], [7.765532, 5.829999, 4.486347], [4.600694, 2.659744, 14.154348], [7.839333, -2.661894, 14.466331], [4.168975, 5.337596, 13.479986], [6.587033, 0.871839, 13.70575], [4.884857, -2.393113, 12.857188], [6.742961, 3.813446, 13.11402], [4.4626, 0.418357, 12.195872], [6.821949, 6.549564, 12.102917], [4.499523, 3.31199, 11.468912], [6.998139, -1.200582, 11.789453], [4.465758, 6.092493, 10.616591], [6.793786, 1.669027, 10.981906], [4.626973, -1.667864, 10.188459], [6.869479, 4.463442, 10.179495], [4.515207, 1.162188, 9.422998], [6.739494, 7.320476, 9.355359], [4.55771, 3.989762, 8.787575], [6.906717, -0.418175, 8.95832], [4.398408, 6.755207, 7.779592], [6.827598, 2.371753, 8.113087], [4.565373, -0.999769, 7.550042], [6.878285, 5.178383, 7.391227], [4.705468, 1.534718, 6.445595], [6.54426, 8.099363, 6.627413], [4.50321, 4.135982, 6.231669], [7.300686, 0.328878, 6.100397], [3.751755, 8.381542, 5.153742], [6.758337, 2.901733, 5.38304], [5.42275, 6.187145, 5.528191]]}, "relaxed_by_dft_angstrom": {"symbols": ["Ti", "Ti", "Ti", "Ti", "Ti", "Ti", "Ti", "Ti", "Ti", "Ti", "Ti", "Ti", "Ti", "Ti", "Ti", "Ti", "Ti", "Ti", "Ti", "Ti", "Ti", "Ti", "Ti", "Ti", "Ti", "Ti", "Ti", "Ti", "Ti", "Ti", "Ti", "Ti", "Ti", "Ti", "Ti", "Ti", "Ti", "Ti", "Ti", "Ti", "Ti", "Ti", "Ti", "Ti", "Ti", "Ti", "Ti", "Ti", "Ti", "Ti", "Ti", "Ti", "Ti", "Ti", "Ti", "Ti", "Ti", "Ti", "Ti", "Ti", "Ti", "Ti", "Ti", "Ti", "Ti", "Ti", "Ti", "Ti", "Ti", "Ti", "Ti", "Ti", "Ti", "Ti", "Ti", "Ti", "Ti", "Ti", "Ti", "Ti", "Ti", "Ti", "Ti", "Ti", "Ti", "Ti", "Ti", "Ti", "Ti", "Ti", "Ti", "Ti", "Ti", "Ti", "Ti", "Ti", "Ti", "Ti", "Ti", "Ti", "Ti", "Ti", "Ti", "Ti", "Ti", "Ti", "Ti", "Ti", "Ti", "Ti", "Ti", "Ti", "S"], "cell": [[9.2738, 0.0, 0.0], [0.0, 10.582654, 0.0], [2.086605, -4.938572, 19.524311]], "positions": [[8.273899, 0.032726, 15.108018], [10.497031, 6.16526, 14.899493], [7.607143, 2.909479, 15.819523], [10.354028, -1.486473, 15.538975], [8.00359, 5.736203, 16.423569], [10.248222, 1.235344, 16.426851], [7.975234, -1.952236, 17.210133], [10.115117, 4.124022, 16.846823], [7.922656, 0.815556, 17.985607], [10.302213, -3.607341, 17.626064], [7.86574, 3.72024, 18.487634], [10.23407, -0.787341, 18.448376], [7.975601, -4.00005, 19.258427], [10.260414, 2.088363, 19.060813], [1.183288, 3.730936, 0.488211], [3.46588, 9.849671, 0.203958], [1.206975, 6.57968, 1.1117], [3.562645, 2.064431, 0.988764], [1.164618, 9.470091, 1.818618], [3.523262, 4.991153, 1.627804], [1.325072, 1.636098, 2.625471], [3.422971, 7.752792, 2.407318], [1.185511, 4.516238, 3.12063], [3.435212, 0.011558, 3.1803], [1.090069, 7.19161, 4.025128], [3.825456, 2.825266, 3.747153], [0.965841, -0.476166, 4.545733], [3.138148, 5.664527, 4.646423], [9.220535, 2.653996, 14.134167], [3.217006, -2.664801, 14.486022], [8.835907, 5.340556, 13.413728], [1.932055, 0.863719, 13.717712], [9.501599, -2.386188, 12.84102], [2.101964, 3.775439, 13.128611], [9.100067, 0.428449, 12.132485], [2.136401, 6.532174, 12.140795], [9.109862, 3.303144, 11.420704], [2.365806, -1.222126, 11.840304], [9.090068, 6.100476, 10.513891], [2.140203, 1.68346, 10.984382], [9.233135, -1.661677, 10.156381], [2.167214, 4.44134, 10.255301], [9.115388, 1.262253, 9.335569], [2.112003, 7.359113, 9.433301], [9.193623, 3.990603, 8.567189], [2.236525, -0.405331, 9.059946], [8.991877, 6.899247, 7.722723], [2.252234, 2.383881, 8.124198], [9.260954, -0.863601, 7.464431], [2.189684, 5.231405, 7.518489], [9.294554, 1.940128, 6.461045], [1.883568, 8.053525, 6.719158], [9.512339, 4.876038, 5.800884], [2.513363, 0.258178, 6.176098], [8.3702, 8.415602, 5.114162], [2.075943, 2.926415, 5.352512], [3.639473, 0.036451, 15.11485], [5.863259, 6.149348, 14.898009], [2.975486, 2.898528, 15.841154], [5.720017, -1.488359, 15.559611], [3.364049, 5.725135, 16.440381], [5.633983, 1.234541, 16.42645], [3.324317, -1.97068, 17.210236], [5.467681, 4.115051, 16.871056], [3.311105, 0.807805, 17.946916], [5.673736, -3.61641, 17.629489], [3.219963, 3.691611, 18.541312], [5.617067, -0.830406, 18.446643], [3.339808, -4.027671, 19.240746], [5.60792, 2.107683, 19.096591], [5.842992, 3.71571, 0.549702], [8.123676, 9.874317, 0.178628], [5.850376, 6.684194, 1.090683], [8.236789, 2.095971, 0.96533], [5.766373, 9.482396, 1.731109], [8.090499, 5.050591, 1.711477], [5.953667, 1.699014, 2.610448], [8.203319, 7.887901, 2.264775], [5.634515, 4.6956, 3.381562], [8.065685, 0.078655, 3.039691], [5.88485, 7.517487, 3.642635], [8.426921, 2.892157, 3.68807], [5.706681, -0.46324, 4.528633], [7.679358, 5.735949, 4.565846], [4.615642, 2.672356, 14.171072], [7.845454, -2.667942, 14.476877], [4.175193, 5.337035, 13.46187], [6.594146, 0.875124, 13.705468], [4.887485, -2.393139, 12.869957], [6.742275, 3.81429, 13.09692], [4.452636, 0.432854, 12.193354], [6.807435, 6.546507, 12.105513], [4.488838, 3.298916, 11.461508], [6.998, -1.205783, 11.811449], [4.456525, 6.094978, 10.609809], [6.774756, 1.681064, 10.984628], [4.617939, -1.663078, 10.219163], [6.85646, 4.46265, 10.178964], [4.49461, 1.173971, 9.416666], [6.728162, 7.366733, 9.360822], [4.513432, 4.034969, 8.767579], [6.87605, -0.392255, 8.997671], [4.367297, 6.773344, 7.759844], [6.792641, 2.420968, 8.094635], [4.559339, -1.012433, 7.562185], [6.854815, 5.223938, 7.403505], [4.741506, 1.443346, 6.381031], [6.546346, 8.133343, 6.584715], [4.576358, 4.054695, 6.203395], [7.337336, 0.307081, 6.124136], [3.772843, 8.349766, 5.193455], [6.74039, 2.829569, 5.315726], [5.383082, 6.208908, 5.58075]]}}, {"cell": "Σ13(31-40) tilt boundary with one S", "site": "interstitial, 8 neighbours at 2.34–2.59 Å and the next at 3.54", "energy_from_the_grain_eV": -0.681, "k_mesh": [4, 3, 2], "energy_eV": -281387.66011759185, "stress_GPa": [[-4.1828, -0.1106, -0.1956], [-0.1106, -0.9509, -0.115], [-0.1956, -0.115, -1.4639]], "total_site_moment_bohr_magnetons": 0.0, "start_made_by": "relaxation in the learned potential PET-MAD", "start_angstrom": {"symbols": ["Ti", "Ti", "Ti", "Ti", "Ti", "Ti", "Ti", "Ti", "Ti", "Ti", "Ti", "Ti", "Ti", "Ti", "Ti", "Ti", "Ti", "Ti", "Ti", "Ti", "Ti", "Ti", "Ti", "Ti", "Ti", "Ti", "Ti", "Ti", "Ti", "Ti", "Ti", "Ti", "Ti", "Ti", "Ti", "Ti", "Ti", "Ti", "Ti", "Ti", "Ti", "Ti", "Ti", "Ti", "Ti", "Ti", "Ti", "Ti", "Ti", "Ti", "Ti", "Ti", "Ti", "Ti", "Ti", "Ti", "Ti", "Ti", "Ti", "Ti", "Ti", "Ti", "Ti", "Ti", "Ti", "Ti", "Ti", "Ti", "Ti", "Ti", "Ti", "Ti", "Ti", "Ti", "Ti", "Ti", "Ti", "Ti", "Ti", "Ti", "Ti", "Ti", "Ti", "Ti", "Ti", "Ti", "Ti", "Ti", "Ti", "Ti", "Ti", "Ti", "Ti", "Ti", "Ti", "Ti", "Ti", "Ti", "Ti", "Ti", "Ti", "Ti", "Ti", "Ti", "Ti", "Ti", "Ti", "Ti", "Ti", "Ti", "Ti", "Ti", "S"], "cell": [[9.2738, 0.0, 0.0], [0.0, 10.582654, 0.0], [2.086605, -4.938572, 19.524311]], "positions": [[8.311329, 0.104223, 14.966465], [10.493096, 6.127031, 14.930155], [7.579883, 2.871278, 15.66968], [10.311167, -1.51045, 15.534302], [8.017477, 5.683618, 16.422447], [10.25532, 1.243194, 16.421964], [7.952808, -1.988345, 17.181743], [10.165284, 4.126923, 17.074684], [7.913288, 0.799953, 17.902392], [10.274294, -3.645224, 17.679119], [7.845657, 3.641221, 18.528412], [10.21487, -0.848183, 18.406454], [7.965536, -4.095286, 19.292996], [10.240325, 2.050533, 19.120789], [1.171688, 3.653758, 0.497437], [3.471286, 9.794665, 0.272706], [1.18243, 6.573602, 1.189297], [3.566879, 2.037794, 1.000263], [1.119923, 9.38221, 1.917932], [3.485698, 4.938236, 1.583288], [1.295601, 1.619046, 2.673156], [3.451252, 7.741524, 2.361646], [1.147171, 4.502225, 3.147772], [3.405689, 0.028739, 3.124009], [1.050679, 7.245634, 4.039315], [3.793159, 2.841532, 3.697875], [0.901335, -0.421409, 4.646264], [3.134792, 5.706693, 4.413324], [9.701651, 2.956657, 14.349577], [3.162523, -2.650132, 14.453793], [8.836319, 5.414934, 13.42489], [2.03619, 0.798119, 13.698992], [9.510575, -2.373605, 12.820064], [2.183799, 3.88446, 12.923004], [9.19027, 0.349863, 12.062133], [2.163351, 6.565726, 12.097245], [9.158353, 3.30284, 11.439121], [2.342937, -1.247359, 11.703242], [9.131247, 6.082908, 10.550227], [2.146097, 1.714532, 10.989283], [9.237683, -1.703272, 10.087702], [2.231324, 4.458527, 10.114625], [9.134309, 1.261603, 9.398828], [2.137519, 7.329923, 9.386289], [9.222615, 4.027789, 8.540835], [2.251084, -0.385621, 9.017117], [9.026348, 6.91678, 7.75669], [2.235771, 2.378245, 8.121084], [9.21668, -0.791732, 7.418317], [2.286804, 5.286885, 7.341128], [9.265588, 1.927044, 6.44263], [1.883072, 8.127589, 6.739002], [9.447697, 4.866561, 5.827536], [2.564062, 0.387611, 6.107569], [8.179853, 8.392494, 5.101455], [2.157117, 3.057883, 5.409439], [3.621556, -0.018033, 15.247753], [5.879488, 6.113322, 14.917862], [2.975313, 2.888088, 15.932136], [5.644077, -1.646088, 15.688086], [3.390796, 5.722667, 16.454954], [5.601796, 1.190403, 16.406823], [3.286529, -2.072895, 17.249422], [5.499046, 4.082013, 16.873964], [3.277415, 0.771987, 18.024827], [5.668529, -3.696766, 17.705932], [3.241785, 3.667004, 18.627406], [5.569521, -0.881412, 18.4286], [3.310267, -4.103635, 19.31729], [5.601352, 2.039518, 19.091596], [5.813295, 3.68483, 0.440414], [8.080949, 9.787654, 0.305332], [5.81598, 6.579683, 1.135784], [8.188907, 2.063116, 0.999807], [5.749456, 9.382829, 1.898371], [8.122014, 4.938181, 1.586414], [5.935114, 1.627655, 2.662035], [8.08167, 7.74618, 2.382979], [5.789048, 4.505352, 3.123847], [8.037466, 0.028694, 3.124078], [5.689567, 7.243917, 4.021242], [8.435119, 2.836751, 3.714038], [5.545768, -0.423081, 4.636641], [7.770161, 5.702176, 4.424904], [4.502506, 2.673486, 14.123944], [7.81097, -2.628092, 14.450251], [4.188849, 5.403789, 13.43673], [6.118564, 0.489746, 13.765391], [4.872851, -2.350726, 12.837622], [6.652828, 3.88806, 13.073922], [4.406238, 0.415727, 11.937913], [6.803327, 6.538062, 12.114388], [4.50034, 3.320993, 11.356967], [6.96627, -1.276996, 11.707168], [4.48648, 6.085569, 10.5553], [6.742989, 1.682777, 11.051213], [4.591844, -1.712032, 10.063617], [6.877721, 4.440625, 10.174262], [4.503352, 1.272177, 9.323955], [6.777927, 7.319133, 9.403878], [4.592492, 4.044091, 8.51299], [6.885455, -0.388877, 9.025941], [4.387511, 6.917217, 7.746623], [6.879542, 2.376586, 8.159044], [4.579188, -0.801109, 7.396521], [6.926465, 5.278273, 7.37125], [4.63552, 1.939365, 6.420812], [6.521028, 8.119698, 6.743327], [4.822443, 4.878741, 5.812179], [7.190291, 0.386409, 6.121918], [3.544112, 8.390332, 5.08587], [6.799077, 3.066956, 5.416612], [7.911546, 1.990185, 13.247514]]}, "relaxed_by_dft_angstrom": {"symbols": ["Ti", "Ti", "Ti", "Ti", "Ti", "Ti", "Ti", "Ti", "Ti", "Ti", "Ti", "Ti", "Ti", "Ti", "Ti", "Ti", "Ti", "Ti", "Ti", "Ti", "Ti", "Ti", "Ti", "Ti", "Ti", "Ti", "Ti", "Ti", "Ti", "Ti", "Ti", "Ti", "Ti", "Ti", "Ti", "Ti", "Ti", "Ti", "Ti", "Ti", "Ti", "Ti", "Ti", "Ti", "Ti", "Ti", "Ti", "Ti", "Ti", "Ti", "Ti", "Ti", "Ti", "Ti", "Ti", "Ti", "Ti", "Ti", "Ti", "Ti", "Ti", "Ti", "Ti", "Ti", "Ti", "Ti", "Ti", "Ti", "Ti", "Ti", "Ti", "Ti", "Ti", "Ti", "Ti", "Ti", "Ti", "Ti", "Ti", "Ti", "Ti", "Ti", "Ti", "Ti", "Ti", "Ti", "Ti", "Ti", "Ti", "Ti", "Ti", "Ti", "Ti", "Ti", "Ti", "Ti", "Ti", "Ti", "Ti", "Ti", "Ti", "Ti", "Ti", "Ti", "Ti", "Ti", "Ti", "Ti", "Ti", "Ti", "Ti", "Ti", "S"], "cell": [[9.2738, 0.0, 0.0], [0.0, 10.582654, 0.0], [2.086605, -4.938572, 19.524311]], "positions": [[8.324126, 0.120836, 14.963863], [10.491973, 6.181745, 14.920533], [7.536653, 2.857765, 15.653997], [10.333991, -1.482395, 15.559499], [7.997974, 5.66242, 16.374375], [10.259219, 1.25486, 16.436834], [7.964031, -2.002851, 17.164866], [10.138769, 4.122746, 17.021963], [7.913121, 0.787423, 17.915993], [10.266299, -3.654216, 17.674254], [7.844264, 3.646194, 18.520549], [10.233073, -0.85278, 18.405428], [7.959158, -4.098417, 19.281431], [10.237689, 2.056605, 19.129384], [1.178046, 3.653926, 0.501246], [3.465763, 9.798171, 0.271294], [1.183122, 6.584289, 1.198736], [3.573206, 2.044539, 0.998621], [1.111023, 9.385622, 1.917889], [3.492841, 4.937466, 1.57658], [1.294184, 1.625224, 2.669595], [3.449883, 7.745421, 2.370297], [1.151212, 4.508007, 3.148812], [3.40212, 0.028837, 3.119404], [1.044913, 7.247791, 4.053513], [3.789457, 2.836121, 3.695728], [0.899888, -0.419936, 4.647548], [3.135004, 5.704978, 4.412395], [9.764882, 2.893067, 14.354698], [3.162663, -2.610124, 14.466008], [8.843437, 5.379597, 13.454962], [2.084026, 0.780459, 13.669637], [9.559264, -2.389722, 12.834807], [2.15886, 3.962473, 12.900212], [9.214158, 0.336983, 12.115379], [2.177179, 6.589507, 12.097626], [9.149183, 3.306833, 11.441489], [2.353068, -1.249146, 11.662556], [9.14417, 6.064589, 10.54988], [2.150227, 1.72038, 10.998124], [9.22067, -1.699091, 10.092748], [2.235747, 4.441047, 10.086414], [9.161115, 1.241168, 9.405913], [2.128067, 7.330924, 9.381074], [9.223302, 4.021217, 8.542488], [2.25153, -0.393478, 8.98745], [9.02917, 6.907701, 7.758106], [2.238173, 2.385521, 8.105652], [9.198482, -0.79936, 7.425688], [2.287484, 5.280893, 7.345941], [9.269983, 1.919519, 6.439237], [1.890308, 8.122673, 6.743574], [9.442449, 4.856943, 5.831459], [2.562257, 0.382604, 6.102826], [8.176552, 8.390286, 5.105332], [2.158573, 3.052174, 5.400809], [3.604638, 7e-05, 15.276861], [5.842232, 6.148288, 14.909314], [2.972182, 2.900962, 15.924256], [5.676805, -1.614192, 15.655687], [3.368106, 5.715948, 16.477523], [5.570934, 1.210156, 16.426924], [3.304414, -2.067308, 17.249358], [5.482379, 4.075043, 16.879614], [3.277311, 0.771777, 18.047539], [5.665922, -3.693843, 17.69701], [3.232761, 3.668828, 18.612707], [5.581818, -0.879952, 18.42082], [3.306005, -4.093802, 19.322955], [5.593637, 2.043567, 19.098523], [5.822968, 3.673452, 0.43717], [8.080176, 9.791999, 0.296896], [5.81382, 6.579279, 1.137861], [8.18996, 2.058846, 1.002631], [5.745705, 9.376861, 1.891833], [8.126171, 4.940925, 1.580189], [5.933359, 1.619903, 2.653063], [8.077094, 7.741646, 2.388905], [5.796777, 4.495236, 3.120129], [8.03775, 0.027799, 3.124906], [5.687259, 7.235085, 4.025452], [8.427097, 2.836711, 3.712504], [5.546947, -0.429859, 4.627282], [7.762343, 5.692833, 4.429376], [4.47662, 2.707743, 14.123647], [7.816535, -2.612277, 14.426022], [4.151611, 5.443809, 13.460887], [6.09515, 0.590487, 13.782254], [4.87901, -2.373142, 12.841048], [6.601745, 3.929373, 13.11339], [4.430212, 0.369987, 11.958586], [6.807173, 6.53233, 12.097952], [4.508059, 3.298799, 11.349657], [6.967187, -1.25597, 11.772523], [4.478872, 6.058121, 10.543014], [6.756517, 1.664609, 11.034316], [4.589488, -1.742404, 10.059477], [6.868641, 4.449181, 10.168552], [4.498567, 1.263948, 9.317928], [6.782577, 7.313781, 9.418054], [4.609533, 4.0239, 8.491286], [6.869791, -0.388408, 9.035835], [4.393304, 6.905419, 7.753421], [6.88881, 2.353276, 8.167156], [4.58381, -0.803775, 7.39138], [6.927303, 5.277434, 7.37483], [4.64419, 1.928266, 6.420626], [6.529028, 8.115891, 6.75293], [4.819376, 4.873189, 5.807385], [7.188132, 0.381361, 6.118571], [3.544726, 8.386828, 5.087528], [6.799289, 3.066666, 5.429072], [7.920664, 1.971555, 13.248034]]}}, {"cell": "Σ13(31-40) tilt boundary with one S", "site": "in place of one Ti, 1.7 Å from site 7, 8 neighbours at 2.39–2.68 Å and the next at 3.62", "energy_from_the_grain_eV": -0.407, "k_mesh": [4, 3, 2], "energy_eV": -278883.0046553805, "stress_GPa": [[-2.5057, -0.2905, -0.8656], [-0.2905, -1.085, -0.4819], [-0.8656, -0.4819, -0.0394]], "total_site_moment_bohr_magnetons": 0.0, "start_made_by": "relaxation in the learned potential PET-MAD", "start_angstrom": {"symbols": ["Ti", "Ti", "Ti", "Ti", "Ti", "Ti", "Ti", "Ti", "Ti", "Ti", "Ti", "Ti", "Ti", "Ti", "Ti", "Ti", "Ti", "Ti", "Ti", "Ti", "Ti", "Ti", "Ti", "Ti", "Ti", "Ti", "Ti", "Ti", "S", "Ti", "Ti", "Ti", "Ti", "Ti", "Ti", "Ti", "Ti", "Ti", "Ti", "Ti", "Ti", "Ti", "Ti", "Ti", "Ti", "Ti", "Ti", "Ti", "Ti", "Ti", "Ti", "Ti", "Ti", "Ti", "Ti", "Ti", "Ti", "Ti", "Ti", "Ti", "Ti", "Ti", "Ti", "Ti", "Ti", "Ti", "Ti", "Ti", "Ti", "Ti", "Ti", "Ti", "Ti", "Ti", "Ti", "Ti", "Ti", "Ti", "Ti", "Ti", "Ti", "Ti", "Ti", "Ti", "Ti", "Ti", "Ti", "Ti", "Ti", "Ti", "Ti", "Ti", "Ti", "Ti", "Ti", "Ti", "Ti", "Ti", "Ti", "Ti", "Ti", "Ti", "Ti", "Ti", "Ti", "Ti", "Ti", "Ti", "Ti", "Ti", "Ti", "Ti"], "cell": [[9.2738, 0.0, 0.0], [0.0, 10.582654, 0.0], [2.086605, -4.938572, 19.524311]], "positions": [[8.184238, -0.017737, 15.140046], [10.429329, 6.153479, 15.046638], [8.645076, 3.084637, 15.339204], [10.261437, -1.492125, 15.568241], [8.072296, 5.806891, 16.558505], [10.536383, 1.294401, 16.293633], [7.969735, -1.987882, 17.244344], [10.422076, 4.276762, 17.138709], [8.063142, 1.026464, 17.758261], [10.354339, -3.507824, 17.751232], [8.038647, 3.722045, 18.54248], [10.269668, -0.671944, 18.369511], [8.053658, -4.009017, 19.374856], [10.379462, 2.131164, 19.065082], [1.254071, 3.797026, 0.434821], [3.591659, 9.872587, 0.242343], [1.281801, 6.653183, 1.12901], [3.635629, 2.159277, 1.002826], [1.215896, 9.432359, 1.940861], [3.559152, 5.027772, 1.593494], [1.345407, 1.710325, 2.690739], [3.53164, 7.799588, 2.339207], [1.206688, 4.58074, 3.130003], [3.462223, 0.114148, 3.114213], [1.091138, 7.313, 4.022049], [3.839708, 2.918898, 3.720967], [0.929287, -0.345034, 4.680174], [3.154691, 5.775999, 4.460836], [8.063944, 1.68147, 13.283935], [3.076258, -2.728333, 14.472691], [8.665185, 5.32429, 13.537823], [1.292184, 0.886022, 13.646747], [9.436105, -2.460289, 12.864604], [1.78494, 3.758013, 13.486209], [8.963296, 0.126128, 11.759851], [2.113958, 6.379149, 12.184223], [9.093741, 3.204982, 11.721439], [2.195329, -1.323192, 11.809744], [9.034527, 6.024829, 10.671002], [2.130571, 1.631448, 11.127484], [9.187875, -1.878111, 10.040736], [2.147472, 4.333951, 10.326962], [9.105826, 1.4168, 9.431106], [2.084341, 7.159924, 9.43652], [9.250967, 4.061801, 8.547123], [2.182236, -0.407458, 9.093816], [9.006514, 6.926021, 7.758498], [2.229495, 2.34744, 8.204005], [9.194887, -0.726081, 7.437713], [2.317473, 5.269877, 7.395927], [9.279354, 2.002116, 6.49723], [1.901537, 8.160729, 6.804636], [9.500909, 4.94144, 5.825904], [2.582984, 0.436042, 6.137482], [8.202405, 8.47304, 5.091177], [2.180131, 3.116399, 5.443169], [3.538347, -0.05826, 14.949229], [5.806568, 6.150062, 14.994476], [3.369846, 3.184733, 15.833451], [5.599907, -1.628759, 15.687922], [3.467543, 5.844415, 16.642681], [5.716396, 1.325791, 16.128398], [3.31166, -1.93937, 17.241671], [5.87273, 4.060155, 16.780345], [3.438217, 0.876991, 17.885877], [5.723744, -3.611267, 17.77715], [3.457585, 3.759341, 18.589768], [5.689867, -0.704143, 18.35678], [3.377262, -3.993324, 19.405192], [5.72068, 2.10003, 19.018365], [5.885199, 3.819923, 0.437117], [8.21681, 9.862118, 0.325151], [5.91408, 6.644564, 1.06104], [8.254323, 2.205923, 1.030264], [5.831937, 9.442589, 1.920997], [8.202185, 5.041331, 1.607226], [5.986401, 1.714766, 2.688855], [8.149855, 7.805056, 2.366604], [5.850318, 4.592579, 3.113484], [8.101715, 0.109684, 3.114727], [5.726547, 7.30821, 4.015636], [8.487646, 2.912981, 3.755282], [5.579434, -0.351384, 4.659349], [7.784722, 5.769195, 4.480008], [4.011767, 2.156015, 13.526972], [7.701352, -2.706744, 14.474517], [4.068321, 5.107649, 13.578914], [6.111319, 0.264579, 13.641571], [4.768434, -2.57852, 12.836786], [6.41531, 3.469597, 13.620406], [4.406594, 0.093187, 11.909728], [6.5803, 6.102811, 12.244094], [4.560486, 3.47729, 11.331512], [6.872907, -1.646319, 11.654335], [4.412785, 6.054751, 10.451428], [6.670296, 1.625684, 11.169852], [4.475718, -1.80928, 10.016066], [6.931462, 4.297035, 10.22096], [4.465387, 1.275757, 9.373628], [6.743789, 7.215232, 9.424116], [4.580109, 4.063035, 8.550715], [6.875001, -0.428346, 9.185058], [4.36565, 6.980733, 7.703813], [6.83172, 2.324854, 8.205515], [4.60554, -0.711601, 7.417195], [6.932639, 5.237318, 7.416643], [4.642486, 2.007429, 6.439481], [6.568104, 8.149698, 6.786022], [4.865513, 4.934531, 5.808655], [7.219491, 0.428746, 6.140059], [3.555289, 8.484654, 5.069167], [6.8263, 3.113274, 5.442828]]}, "relaxed_by_dft_angstrom": {"symbols": ["Ti", "Ti", "Ti", "Ti", "Ti", "Ti", "Ti", "Ti", "Ti", "Ti", "Ti", "Ti", "Ti", "Ti", "Ti", "Ti", "Ti", "Ti", "Ti", "Ti", "Ti", "Ti", "Ti", "Ti", "Ti", "Ti", "Ti", "Ti", "S", "Ti", "Ti", "Ti", "Ti", "Ti", "Ti", "Ti", "Ti", "Ti", "Ti", "Ti", "Ti", "Ti", "Ti", "Ti", "Ti", "Ti", "Ti", "Ti", "Ti", "Ti", "Ti", "Ti", "Ti", "Ti", "Ti", "Ti", "Ti", "Ti", "Ti", "Ti", "Ti", "Ti", "Ti", "Ti", "Ti", "Ti", "Ti", "Ti", "Ti", "Ti", "Ti", "Ti", "Ti", "Ti", "Ti", "Ti", "Ti", "Ti", "Ti", "Ti", "Ti", "Ti", "Ti", "Ti", "Ti", "Ti", "Ti", "Ti", "Ti", "Ti", "Ti", "Ti", "Ti", "Ti", "Ti", "Ti", "Ti", "Ti", "Ti", "Ti", "Ti", "Ti", "Ti", "Ti", "Ti", "Ti", "Ti", "Ti", "Ti", "Ti", "Ti", "Ti"], "cell": [[9.2738, 0.0, 0.0], [0.0, 10.582654, 0.0], [2.086605, -4.938572, 19.524311]], "positions": [[8.212959, -0.04318, 15.058749], [10.487489, 6.192629, 15.024374], [8.595643, 3.051216, 15.312695], [10.293871, -1.490393, 15.573266], [8.11604, 5.809002, 16.490775], [10.51732, 1.300568, 16.270736], [8.038943, -1.970428, 17.213433], [10.37865, 4.271807, 17.063047], [8.07687, 0.990574, 17.761009], [10.393711, -3.53546, 17.75375], [8.037317, 3.748349, 18.549305], [10.330198, -0.687663, 18.37629], [8.084347, -4.00112, 19.358463], [10.395572, 2.154077, 19.027616], [1.303397, 3.796274, 0.450889], [3.602296, 9.896282, 0.249812], [1.308851, 6.671098, 1.116108], [3.675644, 2.168866, 1.026113], [1.242018, 9.451286, 1.945035], [3.606141, 5.05352, 1.58116], [1.366209, 1.72299, 2.717263], [3.569991, 7.798914, 2.320246], [1.251021, 4.595233, 3.11672], [3.475459, 0.117498, 3.13173], [1.107503, 7.302327, 3.990744], [3.861191, 2.928506, 3.729908], [0.917241, -0.346517, 4.70373], [3.120077, 5.770717, 4.516614], [8.034013, 1.713568, 13.327931], [3.134378, -2.715696, 14.492822], [8.68381, 5.322934, 13.506796], [1.286313, 0.890981, 13.660688], [9.467317, -2.469229, 12.88478], [1.770906, 3.762054, 13.492757], [8.949254, 0.118154, 11.802667], [2.115324, 6.394744, 12.157785], [9.053354, 3.170792, 11.697693], [2.220495, -1.30819, 11.881901], [9.016971, 6.032172, 10.627698], [2.073104, 1.614849, 11.182422], [9.133651, -1.879026, 10.043753], [2.100456, 4.386262, 10.262924], [9.07001, 1.377474, 9.412497], [2.065744, 7.218494, 9.446702], [9.192028, 4.017149, 8.543344], [2.105854, -0.401079, 9.102059], [8.985713, 6.886726, 7.744921], [2.212898, 2.346637, 8.207034], [9.142002, -0.758131, 7.4559], [2.265348, 5.25167, 7.424151], [9.277229, 1.973975, 6.495897], [1.865259, 8.151169, 6.78616], [9.517408, 4.928928, 5.794331], [2.581583, 0.425403, 6.134588], [8.201535, 8.470075, 5.082772], [2.191312, 3.110598, 5.460206], [3.53325, -0.059214, 14.993004], [5.836871, 6.1909, 14.988873], [3.333826, 3.193545, 15.850389], [5.64846, -1.611274, 15.681393], [3.512407, 5.800526, 16.632175], [5.729033, 1.313848, 16.087497], [3.369258, -1.953888, 17.238161], [5.867999, 4.048276, 16.742442], [3.467424, 0.880827, 17.875041], [5.770933, -3.618697, 17.776891], [3.450777, 3.793494, 18.578162], [5.73027, -0.737577, 18.35661], [3.407747, -3.972106, 19.414721], [5.729561, 2.122938, 19.002434], [5.936733, 3.808872, 0.432421], [8.22827, 9.880263, 0.332827], [5.946766, 6.659334, 1.05903], [8.287754, 2.208823, 1.040928], [5.850334, 9.461479, 1.924015], [8.247145, 5.060216, 1.604892], [6.011385, 1.711237, 2.701784], [8.188097, 7.811671, 2.352138], [5.890706, 4.590795, 3.091715], [8.118761, 0.10765, 3.12816], [5.749149, 7.292306, 3.971105], [8.502656, 2.92248, 3.76482], [5.580441, -0.36604, 4.670745], [7.736891, 5.757827, 4.540731], [4.031163, 2.143065, 13.597279], [7.712033, -2.678797, 14.411782], [4.02375, 5.119026, 13.610337], [6.078695, 0.299752, 13.66923], [4.773258, -2.647719, 12.823505], [6.372649, 3.524803, 13.615255], [4.449574, 0.045569, 11.951954], [6.608402, 6.172332, 12.239514], [4.455063, 3.469964, 11.352292], [6.869017, -1.633191, 11.667448], [4.42302, 6.028478, 10.453118], [6.612634, 1.655842, 11.20297], [4.402628, -1.811176, 10.025578], [6.880886, 4.331781, 10.252275], [4.410395, 1.243168, 9.395417], [6.709118, 7.261264, 9.400551], [4.541096, 4.027937, 8.55571], [6.789864, -0.42484, 9.173849], [4.331659, 6.958336, 7.661823], [6.806352, 2.329648, 8.224839], [4.539307, -0.75132, 7.437023], [6.883153, 5.22494, 7.457223], [4.639597, 1.982992, 6.458995], [6.534059, 8.131449, 6.759853], [4.896741, 4.925712, 5.77264], [7.200846, 0.418798, 6.163168], [3.555182, 8.481687, 5.055239], [6.836228, 3.106169, 5.47239]]}}, {"cell": "clean (10-11) twin boundary", "k_mesh": [4, 6, 1], "energy_eV": -210366.14538684112, "stress_GPa": [[1.9174, 0.0083, -0.1148], [0.0083, -0.379, 0.297], [-0.1148, 0.297, -0.4918]], "total_site_moment_bohr_magnetons": 0.0, "start_made_by": "relaxation in the learned potential PET-MAD", "start_angstrom": {"symbols": ["Ti", "Ti", "Ti", "Ti", "Ti", "Ti", "Ti", "Ti", "Ti", "Ti", "Ti", "Ti", "Ti", "Ti", "Ti", "Ti", "Ti", "Ti", "Ti", "Ti", "Ti", "Ti", "Ti", "Ti", "Ti", "Ti", "Ti", "Ti", "Ti", "Ti", "Ti", "Ti", "Ti", "Ti", "Ti", "Ti", "Ti", "Ti", "Ti", "Ti", "Ti", "Ti", "Ti", "Ti", "Ti", "Ti", "Ti", "Ti", "Ti", "Ti", "Ti", "Ti", "Ti", "Ti", "Ti", "Ti", "Ti", "Ti", "Ti", "Ti", "Ti", "Ti", "Ti", "Ti", "Ti", "Ti", "Ti", "Ti", "Ti", "Ti", "Ti", "Ti", "Ti", "Ti", "Ti", "Ti", "Ti", "Ti", "Ti", "Ti", "Ti", "Ti", "Ti", "Ti"], "cell": [[8.8053, -0.0, 0.0], [-1.46755, 5.287906, 0.0], [-0.073378, 0.969449, 31.313173]], "positions": [[3.486124, 5.436102, 23.640529], [3.490704, 1.723911, 25.576501], [2.013436, 4.234139, 25.853377], [0.542851, 2.951038, 27.968863], [3.483304, 5.728514, 27.950425], [2.016021, 4.259084, 30.094539], [0.551189, 1.717879, 30.318815], [3.560421, 4.540173, 1.024664], [2.095589, 1.998968, 1.24894], [0.628306, 0.529538, 3.393053], [3.568759, 3.307015, 3.374616], [2.098174, 2.023913, 5.490102], [3.556006, 4.534141, 5.766978], [0.625486, 0.82195, 7.702949], [2.029194, 2.969499, 23.308551], [0.556047, 1.35005, 21.420337], [3.504996, 4.187497, 21.060325], [2.030999, 2.549173, 19.199311], [2.048123, 5.394744, 18.825165], [3.50841, 3.748591, 16.974285], [2.059592, 1.309107, 16.595718], [2.052018, 4.948945, 14.74776], [0.6032, 2.509461, 14.369194], [2.063487, 0.863308, 12.518314], [2.080611, 3.708879, 12.144168], [0.606614, 2.070555, 10.283154], [3.555563, 4.908002, 9.923141], [2.082416, 3.288553, 8.034928], [6.421224, 5.436102, 23.640529], [6.425804, 1.723911, 25.576501], [4.948536, 4.234139, 25.853377], [3.477951, 2.951038, 27.968863], [6.418404, 5.728514, 27.950425], [4.951121, 4.259084, 30.094539], [3.486289, 1.717879, 30.318815], [6.495521, 4.540173, 1.024664], [5.030689, 1.998968, 1.24894], [3.563406, 0.529538, 3.393053], [6.503859, 3.307015, 3.374616], [5.033274, 2.023913, 5.490102], [6.491106, 4.534141, 5.766978], [3.560586, 0.82195, 7.702949], [4.964294, 2.969499, 23.308551], [3.491147, 1.35005, 21.420337], [6.440096, 4.187497, 21.060325], [4.966099, 2.549173, 19.199311], [4.983223, 5.394744, 18.825165], [6.44351, 3.748591, 16.974285], [4.994692, 1.309107, 16.595718], [4.987118, 4.948945, 14.74776], [3.5383, 2.509461, 14.369194], [4.998587, 0.863308, 12.518314], [5.015711, 3.708879, 12.144168], [3.541714, 2.070555, 10.283154], [6.490663, 4.908002, 9.923141], [5.017516, 3.288553, 8.034928], [0.551024, 5.436102, 23.640529], [0.555604, 1.723911, 25.576501], [-0.921664, 4.234139, 25.853377], [6.413051, 2.951038, 27.968863], [0.548204, 5.728514, 27.950425], [-0.919079, 4.259084, 30.094539], [6.421389, 1.717879, 30.318815], [0.625321, 4.540173, 1.024664], [7.965789, 1.998968, 1.24894], [6.498506, 0.529538, 3.393053], [0.633659, 3.307015, 3.374616], [7.968374, 2.023913, 5.490102], [0.620906, 4.534141, 5.766978], [6.495686, 0.82195, 7.702949], [7.899394, 2.969499, 23.308551], [6.426247, 1.35005, 21.420337], [0.569896, 4.187497, 21.060325], [7.901199, 2.549173, 19.199311], [-0.886977, 5.394744, 18.825165], [0.57331, 3.748591, 16.974285], [7.929792, 1.309107, 16.595718], [-0.883082, 4.948945, 14.74776], [6.4734, 2.509461, 14.369194], [7.933687, 0.863308, 12.518314], [-0.854489, 3.708879, 12.144168], [6.476814, 2.070555, 10.283154], [0.620463, 4.908002, 9.923141], [-0.852684, 3.288553, 8.034928]]}, "relaxed_by_dft_angstrom": {"symbols": ["Ti", "Ti", "Ti", "Ti", "Ti", "Ti", "Ti", "Ti", "Ti", "Ti", "Ti", "Ti", "Ti", "Ti", "Ti", "Ti", "Ti", "Ti", "Ti", "Ti", "Ti", "Ti", "Ti", "Ti", "Ti", "Ti", "Ti", "Ti", "Ti", "Ti", "Ti", "Ti", "Ti", "Ti", "Ti", "Ti", "Ti", "Ti", "Ti", "Ti", "Ti", "Ti", "Ti", "Ti", "Ti", "Ti", "Ti", "Ti", "Ti", "Ti", "Ti", "Ti", "Ti", "Ti", "Ti", "Ti", "Ti", "Ti", "Ti", "Ti", "Ti", "Ti", "Ti", "Ti", "Ti", "Ti", "Ti", "Ti", "Ti", "Ti", "Ti", "Ti", "Ti", "Ti", "Ti", "Ti", "Ti", "Ti", "Ti", "Ti", "Ti", "Ti", "Ti", "Ti"], "cell": [[8.8053, 0.0, 0.0], [-1.46755, 5.287906, 0.0], [-0.073378, 0.969449, 31.313173]], "positions": [[3.495286, 5.414456, 23.63594], [3.494652, 1.707471, 25.536297], [2.023453, 4.215751, 25.852533], [0.554068, 2.956346, 27.962268], [3.489871, 5.748814, 27.931642], [2.02027, 4.261156, 30.074581], [0.552258, 1.728696, 30.354635], [3.559352, 4.529356, 0.988843], [2.09134, 1.996896, 1.268897], [0.621739, 0.509238, 3.411836], [3.557542, 3.301706, 3.381211], [2.088157, 2.042301, 5.490946], [3.552058, 4.550581, 5.807181], [0.616324, 0.843596, 7.707539], [2.031868, 2.946477, 23.2965], [0.565775, 1.336462, 21.414758], [3.506016, 4.17412, 21.056302], [2.039961, 2.541914, 19.194436], [2.046486, 5.387071, 18.822816], [3.515363, 3.746804, 16.9704], [2.055124, 1.305577, 16.597514], [2.056486, 4.952475, 14.745965], [0.596247, 2.511248, 14.373079], [2.065124, 0.870981, 12.520663], [2.071649, 3.716138, 12.149042], [0.605594, 2.083932, 10.287177], [3.545835, 4.92159, 9.92872], [2.079742, 3.311575, 8.046978], [6.430386, 5.414456, 23.63594], [6.429752, 1.707471, 25.536297], [4.958553, 4.215751, 25.852533], [3.489168, 2.956346, 27.962268], [6.424971, 5.748814, 27.931642], [4.95537, 4.261156, 30.074581], [3.487358, 1.728696, 30.354635], [6.494452, 4.529356, 0.988843], [5.02644, 1.996896, 1.268897], [3.556839, 0.509238, 3.411836], [6.492642, 3.301706, 3.381211], [5.023257, 2.042301, 5.490946], [6.487158, 4.550581, 5.807181], [3.551424, 0.843596, 7.707539], [4.966968, 2.946477, 23.2965], [3.500875, 1.336462, 21.414758], [6.441116, 4.17412, 21.056302], [4.975061, 2.541914, 19.194436], [4.981586, 5.387071, 18.822816], [6.450463, 3.746804, 16.9704], [4.990224, 1.305577, 16.597514], [4.991586, 4.952475, 14.745965], [3.531347, 2.511248, 14.373079], [5.000224, 0.870981, 12.520663], [5.006749, 3.716138, 12.149042], [3.540694, 2.083932, 10.287177], [6.480935, 4.92159, 9.92872], [5.014842, 3.311575, 8.046978], [0.560186, 5.414456, 23.63594], [0.559552, 1.707471, 25.536297], [-0.911647, 4.215751, 25.852533], [6.424268, 2.956346, 27.962268], [0.554771, 5.748814, 27.931642], [-0.91483, 4.261156, 30.074581], [6.422458, 1.728696, 30.354635], [0.624252, 4.529356, 0.988843], [7.96154, 1.996896, 1.268897], [6.491939, 0.509238, 3.411836], [0.622442, 3.301706, 3.381211], [7.958357, 2.042301, 5.490946], [0.616958, 4.550581, 5.807181], [6.486524, 0.843596, 7.707539], [7.902068, 2.946477, 23.2965], [6.435975, 1.336462, 21.414758], [0.570916, 4.17412, 21.056302], [7.910161, 2.541914, 19.194436], [-0.888614, 5.387071, 18.822816], [0.580263, 3.746804, 16.9704], [7.925324, 1.305577, 16.597514], [-0.878614, 4.952475, 14.745965], [6.466447, 2.511248, 14.373079], [7.935324, 0.870981, 12.520663], [-0.863451, 3.716138, 12.149042], [6.475794, 2.083932, 10.287177], [0.610735, 4.92159, 9.92872], [-0.855358, 3.311575, 8.046978]]}}, {"cell": "(10-11) twin boundary with one S", "site": "interstitial, with like sites only 2.94 Å apart, 6 neighbours at 2.26–2.37 Å and the next at 3.34", "energy_from_the_grain_eV": -0.023, "k_mesh": [4, 6, 1], "energy_eV": -211274.2135829949, "stress_GPa": [[0.1582, -0.0359, -0.1583], [-0.0359, -2.0421, 0.5735], [-0.1583, 0.5735, -1.5362]], "total_site_moment_bohr_magnetons": 0.0, "start_made_by": "relaxation in the learned potential PET-MAD", "start_angstrom": {"symbols": ["Ti", "Ti", "Ti", "Ti", "Ti", "Ti", "Ti", "Ti", "Ti", "Ti", "Ti", "Ti", "Ti", "Ti", "Ti", "Ti", "Ti", "Ti", "Ti", "Ti", "Ti", "Ti", "Ti", "Ti", "Ti", "Ti", "Ti", "Ti", "Ti", "Ti", "Ti", "Ti", "Ti", "Ti", "Ti", "Ti", "Ti", "Ti", "Ti", "Ti", "Ti", "Ti", "Ti", "Ti", "Ti", "Ti", "Ti", "Ti", "Ti", "Ti", "Ti", "Ti", "Ti", "Ti", "Ti", "Ti", "Ti", "Ti", "Ti", "Ti", "Ti", "Ti", "Ti", "Ti", "Ti", "Ti", "Ti", "Ti", "Ti", "Ti", "Ti", "Ti", "Ti", "Ti", "Ti", "Ti", "Ti", "Ti", "Ti", "Ti", "Ti", "Ti", "Ti", "Ti", "S"], "cell": [[8.8053, 0.0, 0.0], [-1.46755, 5.287906, 0.0], [-0.073378, 0.969449, 31.313173]], "positions": [[3.445371, 5.469226, 23.587962], [3.484042, 1.775973, 25.463873], [1.997783, 4.255222, 25.85611], [0.44385, 3.068247, 27.844264], [3.511589, 5.744788, 27.807761], [1.905932, 4.295362, 29.741183], [0.828747, 1.631298, 30.248126], [3.706218, 4.46282, 1.20023], [2.091457, 2.058938, 1.089119], [0.732282, 0.441889, 3.562609], [3.571364, 3.229112, 3.502557], [2.15748, 1.990832, 5.594526], [3.562072, 4.512481, 5.903684], [0.648322, 0.825802, 7.750123], [2.033445, 3.001059, 23.225909], [0.538718, 1.358933, 21.416292], [3.48725, 4.221585, 21.005426], [2.018139, 2.562325, 19.180293], [2.041114, 5.418183, 18.790322], [3.502808, 3.762293, 16.967564], [2.05587, 1.327845, 16.585816], [2.054972, 4.960263, 14.761917], [0.605805, 2.526148, 14.379664], [2.07088, 0.87018, 12.555998], [2.09052, 3.723606, 12.168725], [0.621651, 2.071299, 10.33475], [3.58304, 4.917258, 9.967528], [2.10771, 3.284162, 8.131625], [6.363698, 5.478773, 23.607787], [6.322625, 1.860129, 25.462015], [4.91088, 4.314162, 25.814127], [3.435491, 2.840886, 28.061666], [6.355359, 6.145852, 27.544924], [4.495395, 4.116592, 30.312665], [3.581382, 1.540517, 30.642001], [6.53831, 4.336594, 0.873508], [5.11416, 1.899415, 1.405999], [3.569844, 0.454215, 3.422891], [6.539729, 3.30099, 3.408516], [5.048768, 2.016726, 5.537891], [6.524094, 4.512633, 5.888016], [3.593332, 0.825022, 7.787572], [4.934749, 3.023465, 23.224985], [3.469322, 1.370111, 21.381467], [6.413297, 4.227462, 21.004112], [4.952205, 2.568847, 19.173501], [4.971218, 5.422939, 18.787366], [6.442183, 3.763602, 16.974557], [4.990797, 1.329382, 16.582666], [4.992482, 4.960797, 14.764485], [3.542299, 2.525862, 14.375174], [5.012538, 0.870569, 12.555006], [5.031285, 3.721456, 12.172812], [3.563238, 2.073301, 10.349898], [6.508332, 4.919874, 9.956156], [5.041357, 3.292654, 8.105423], [0.546659, 5.43369, 23.607773], [0.569516, 1.796319, 25.318744], [-0.994527, 4.225613, 25.781637], [6.233669, 3.320709, 28.019535], [0.468327, 5.840315, 27.669093], [-0.605878, 3.963782, 30.335553], [6.340908, 1.788364, 30.372621], [0.56864, 4.524534, 1.158087], [8.039909, 1.827417, 1.498787], [6.512839, 0.444035, 3.574823], [0.715053, 3.224609, 3.453341], [8.006061, 2.029466, 5.52548], [0.683695, 4.498148, 5.900256], [6.525982, 0.835077, 7.737444], [7.847601, 3.028992, 23.178612], [6.397508, 1.374457, 21.380223], [0.564303, 4.215877, 21.004353], [7.890268, 2.566092, 19.192526], [-0.895985, 5.420723, 18.802912], [0.567362, 3.762712, 16.974614], [7.929696, 1.3294, 16.592356], [-0.882115, 4.961406, 14.761471], [6.479818, 2.525269, 14.381231], [7.942321, 0.870954, 12.548104], [-0.844607, 3.721121, 12.169076], [6.492112, 2.075679, 10.325069], [0.635151, 4.91751, 9.967899], [-0.826202, 3.287817, 8.105758], [6.399289, 5.344252, 29.758652]]}, "relaxed_by_dft_angstrom": {"symbols": ["Ti", "Ti", "Ti", "Ti", "Ti", "Ti", "Ti", "Ti", "Ti", "Ti", "Ti", "Ti", "Ti", "Ti", "Ti", "Ti", "Ti", "Ti", "Ti", "Ti", "Ti", "Ti", "Ti", "Ti", "Ti", "Ti", "Ti", "Ti", "Ti", "Ti", "Ti", "Ti", "Ti", "Ti", "Ti", "Ti", "Ti", "Ti", "Ti", "Ti", "Ti", "Ti", "Ti", "Ti", "Ti", "Ti", "Ti", "Ti", "Ti", "Ti", "Ti", "Ti", "Ti", "Ti", "Ti", "Ti", "Ti", "Ti", "Ti", "Ti", "Ti", "Ti", "Ti", "Ti", "Ti", "Ti", "Ti", "Ti", "Ti", "Ti", "Ti", "Ti", "Ti", "Ti", "Ti", "Ti", "Ti", "Ti", "Ti", "Ti", "Ti", "Ti", "Ti", "Ti", "S"], "cell": [[8.8053, 0.0, 0.0], [-1.46755, 5.287906, 0.0], [-0.073378, 0.969449, 31.313173]], "positions": [[3.481777, 5.441805, 23.602559], [3.496685, 1.767474, 25.498918], [2.009556, 4.265033, 25.774485], [0.614685, 3.016522, 27.891897], [3.462106, 5.776034, 27.80176], [2.015396, 4.312529, 30.063213], [0.783888, 1.821577, 30.314842], [3.553454, 4.502907, 1.084858], [2.114256, 1.982504, 1.265487], [0.634158, 0.459321, 3.508189], [3.534216, 3.289036, 3.451571], [2.095508, 2.005556, 5.560753], [3.548474, 4.520311, 5.878377], [0.622908, 0.81915, 7.747064], [2.040986, 2.973542, 23.235684], [0.558228, 1.348104, 21.400545], [3.507944, 4.20021, 21.01998], [2.041442, 2.549589, 19.181556], [2.046942, 5.397014, 18.793196], [3.517311, 3.748169, 16.96579], [2.053754, 1.312044, 16.587507], [2.057619, 4.94914, 14.758187], [0.596318, 2.513489, 14.376035], [2.064034, 0.863393, 12.545442], [2.07209, 3.71256, 12.16434], [0.605633, 2.068868, 10.322609], [3.550291, 4.910307, 9.954171], [2.076786, 3.289897, 8.102073], [6.416703, 5.44288, 23.596917], [6.404799, 1.770378, 25.460575], [4.964146, 4.267958, 25.790574], [3.45722, 2.985094, 27.982062], [6.405864, 5.944256, 27.723809], [4.715593, 4.155746, 30.171079], [3.487222, 1.722382, 30.417974], [6.519333, 4.410238, 1.071279], [5.008667, 2.001802, 1.383308], [3.540076, 0.489464, 3.480993], [6.517725, 3.250176, 3.452417], [5.028802, 2.013337, 5.52309], [6.490949, 4.516935, 5.871495], [3.551266, 0.824953, 7.75096], [4.954787, 2.977498, 23.24248], [3.499053, 1.351626, 21.37358], [6.439908, 4.193625, 21.016918], [4.971724, 2.549958, 19.180329], [4.98017, 5.40053, 18.802198], [6.451976, 3.74947, 16.971323], [4.992776, 1.312762, 16.587807], [4.991003, 4.949207, 14.756162], [3.53181, 2.511585, 14.374971], [5.000626, 0.863193, 12.541696], [5.007802, 3.712767, 12.165988], [3.543246, 2.069631, 10.325464], [6.480324, 4.911075, 9.95266], [5.015507, 3.288343, 8.085557], [0.577862, 5.437872, 23.597341], [0.578392, 1.735929, 25.437392], [-0.921858, 4.230106, 25.82808], [6.337557, 3.036008, 27.918252], [0.580875, 5.783532, 27.795109], [-0.754224, 4.065076, 30.098447], [6.280252, 1.91402, 30.369429], [0.64283, 4.493489, 1.074513], [8.004033, 1.975069, 1.345295], [6.521112, 0.433291, 3.500063], [0.649691, 3.248103, 3.434703], [7.965442, 2.010529, 5.543901], [0.62864, 4.5136, 5.860053], [6.491104, 0.82509, 7.745628], [7.901683, 2.988598, 23.250199], [6.440602, 1.354659, 21.394939], [0.569984, 4.191561, 21.017611], [7.910551, 2.549784, 19.177344], [-0.886121, 5.401124, 18.804866], [0.577179, 3.748481, 16.968486], [7.925811, 1.310947, 16.587416], [-0.878914, 4.949773, 14.754435], [6.466797, 2.512631, 14.377267], [7.935453, 0.863001, 12.541866], [-0.863445, 3.711417, 12.163355], [6.473549, 2.069856, 10.321336], [0.611731, 4.912361, 9.961613], [-0.848339, 3.287076, 8.09709], [6.420424, 5.62836, 30.02639]]}}, {"cell": "(10-11) twin boundary with one S", "site": "in place of one Ti, 0.5 Å from site 3, with like sites only 2.87 Å apart, 9 neighbours at 2.48–2.82 Å and the next at 3.53", "energy_from_the_grain_eV": 0.01, "k_mesh": [4, 6, 1], "energy_eV": -208769.84691101147, "stress_GPa": [[2.6284, 0.3195, -0.3437], [0.3195, 0.2175, -0.1648], [-0.3437, -0.1648, -0.1788]], "total_site_moment_bohr_magnetons": 0.0, "start_made_by": "relaxation in the learned potential PET-MAD", "start_angstrom": {"symbols": ["Ti", "Ti", "Ti", "Ti", "Ti", "Ti", "Ti", "Ti", "Ti", "Ti", "Ti", "Ti", "Ti", "Ti", "Ti", "Ti", "Ti", "Ti", "Ti", "Ti", "Ti", "Ti", "Ti", "Ti", "Ti", "Ti", "Ti", "Ti", "Ti", "Ti", "Ti", "Ti", "Ti", "Ti", "Ti", "S", "Ti", "Ti", "Ti", "Ti", "Ti", "Ti", "Ti", "Ti", "Ti", "Ti", "Ti", "Ti", "Ti", "Ti", "Ti", "Ti", "Ti", "Ti", "Ti", "Ti", "Ti", "Ti", "Ti", "Ti", "Ti", "Ti", "Ti", "Ti", "Ti", "Ti", "Ti", "Ti", "Ti", "Ti", "Ti", "Ti", "Ti", "Ti", "Ti", "Ti", "Ti", "Ti", "Ti", "Ti", "Ti", "Ti", "Ti", "Ti"], "cell": [[8.8053, 0.0, 0.0], [-1.46755, 5.287906, 0.0], [-0.073378, 0.969449, 31.313173]], "positions": [[3.454855, 5.362015, 23.65451], [3.451358, 1.636851, 25.570871], [1.982616, 4.147047, 25.89365], [0.485344, 2.902466, 27.98704], [3.472666, 5.656233, 27.950248], [1.983945, 4.202198, 30.030716], [0.571866, 1.637679, 30.329071], [3.913216, 4.6254, 1.157038], [2.007283, 2.158978, 1.302562], [0.82841, 0.570734, 3.599193], [3.697255, 3.270957, 3.417638], [2.186997, 2.147991, 5.510977], [3.596321, 4.664119, 5.794865], [0.63532, 0.918098, 7.674808], [2.010957, 2.895904, 23.324963], [0.544857, 1.299872, 21.426867], [3.488394, 4.141054, 21.075268], [2.026369, 2.526183, 19.198222], [2.04504, 5.371357, 18.833572], [3.512452, 3.749403, 16.971888], [2.063798, 1.307975, 16.605351], [2.065298, 4.971758, 14.749797], [0.617471, 2.531308, 14.380673], [2.08158, 0.90601, 12.518175], [2.099605, 3.757292, 12.154009], [0.64135, 2.136124, 10.281745], [3.598309, 4.972921, 9.948203], [2.151233, 3.36042, 8.06736], [6.392875, 5.363643, 23.651815], [6.3862, 1.638998, 25.529355], [4.902881, 4.138861, 25.893347], [3.411705, 2.805981, 28.077331], [6.40626, 5.708585, 27.850013], [4.884025, 4.173812, 29.968878], [3.470493, 1.665481, 30.68497], [6.399286, 4.382534, 0.410592], [5.202918, 2.06396, 1.22504], [3.581756, 0.426105, 3.152612], [6.491097, 3.811673, 2.921774], [4.969534, 2.161017, 5.540766], [6.538798, 4.557647, 5.742494], [3.634334, 0.908042, 7.76813], [4.936352, 2.894917, 23.319964], [3.476974, 1.306748, 21.421745], [6.419729, 4.141702, 21.068779], [4.958886, 2.528211, 19.199644], [4.975553, 5.372837, 18.836017], [6.449097, 3.749334, 16.980524], [4.998631, 1.308459, 16.606383], [5.003208, 4.972424, 14.752705], [3.551903, 2.531579, 14.374764], [5.03345, 0.908152, 12.529885], [5.050958, 3.75177, 12.162081], [3.581303, 2.136964, 10.31919], [6.525196, 4.983304, 9.933155], [5.060875, 3.404568, 8.045099], [0.535649, 5.363433, 23.643392], [0.538189, 1.647843, 25.530915], [-0.945943, 4.151386, 25.825091], [6.40414, 2.936731, 27.954981], [0.449681, 5.652223, 27.968525], [-0.955337, 4.036951, 30.240138], [6.366965, 1.678837, 30.31068], [0.192362, 4.594366, 1.161055], [8.041923, 1.36363, 1.456936], [6.344708, 0.87826, 3.542035], [0.535676, 3.315581, 3.420346], [8.03109, 2.143012, 5.484224], [0.719675, 4.619879, 5.902289], [6.553781, 0.931114, 7.656482], [7.874874, 2.899937, 23.284025], [6.40539, 1.302146, 21.42742], [0.562742, 4.141673, 21.066252], [7.895739, 2.52539, 19.208705], [-0.891758, 5.371375, 18.836616], [0.575339, 3.749081, 16.976125], [7.935958, 1.307196, 16.612538], [-0.870266, 4.973539, 14.746252], [6.490894, 2.530674, 14.38979], [7.953663, 0.91196, 12.518712], [-0.832825, 3.754055, 12.149384], [6.504289, 2.141698, 10.265297], [0.650774, 4.97545, 9.915981], [-0.82132, 3.380789, 8.037443]]}, "relaxed_by_dft_angstrom": {"symbols": ["Ti", "Ti", "Ti", "Ti", "Ti", "Ti", "Ti", "Ti", "Ti", "Ti", "Ti", "Ti", "Ti", "Ti", "Ti", "Ti", "Ti", "Ti", "Ti", "Ti", "Ti", "Ti", "Ti", "Ti", "Ti", "Ti", "Ti", "Ti", "Ti", "Ti", "Ti", "Ti", "Ti", "Ti", "Ti", "S", "Ti", "Ti", "Ti", "Ti", "Ti", "Ti", "Ti", "Ti", "Ti", "Ti", "Ti", "Ti", "Ti", "Ti", "Ti", "Ti", "Ti", "Ti", "Ti", "Ti", "Ti", "Ti", "Ti", "Ti", "Ti", "Ti", "Ti", "Ti", "Ti", "Ti", "Ti", "Ti", "Ti", "Ti", "Ti", "Ti", "Ti", "Ti", "Ti", "Ti", "Ti", "Ti", "Ti", "Ti", "Ti", "Ti", "Ti", "Ti"], "cell": [[8.8053, 0.0, 0.0], [-1.46755, 5.287906, 0.0], [-0.073378, 0.969449, 31.313173]], "positions": [[3.460646, 5.342426, 23.657851], [3.463558, 1.634374, 25.566892], [1.983413, 4.136238, 25.913424], [0.448782, 2.898972, 28.010247], [3.480676, 5.642722, 27.926158], [1.962116, 4.180178, 30.013207], [0.577904, 1.592381, 30.301072], [3.872956, 4.649964, 1.203008], [2.058585, 2.198255, 1.276467], [0.784219, 0.622569, 3.567687], [3.691695, 3.335423, 3.42307], [2.174712, 2.160447, 5.47736], [3.57479, 4.679005, 5.790085], [0.602493, 0.907364, 7.6883], [2.013966, 2.887168, 23.334219], [0.552646, 1.288355, 21.429393], [3.495521, 4.129868, 21.075857], [2.034138, 2.516483, 19.20089], [2.049117, 5.360625, 18.836934], [3.519238, 3.74362, 16.969898], [2.063839, 1.302499, 16.61112], [2.0665, 4.97257, 14.752703], [0.619133, 2.528876, 14.37743], [2.075159, 0.904477, 12.504846], [2.095062, 3.757467, 12.165446], [0.640478, 2.151167, 10.280859], [3.563579, 4.973674, 9.942036], [2.132503, 3.350548, 8.038496], [6.401591, 5.353709, 23.646645], [6.402576, 1.614899, 25.542782], [4.907744, 4.117395, 25.87667], [3.429479, 2.806277, 28.061173], [6.412301, 5.652714, 27.867897], [4.857725, 4.175628, 30.030619], [3.498019, 1.612596, 30.593735], [6.392492, 4.408603, 0.504634], [5.147673, 2.050619, 1.214876], [3.583944, 0.526935, 3.217378], [6.501712, 3.8325, 2.922881], [4.951673, 2.159522, 5.537814], [6.53382, 4.522862, 5.704333], [3.630378, 0.913708, 7.76719], [4.951498, 2.880806, 23.315949], [3.481512, 1.292636, 21.428027], [6.429902, 4.12723, 21.067646], [4.964434, 2.516172, 19.202182], [4.981031, 5.362723, 18.837423], [6.455306, 3.743138, 16.982754], [5.001576, 1.303322, 16.608577], [4.999806, 4.967871, 14.747737], [3.54417, 2.526722, 14.371251], [5.032937, 0.913942, 12.523192], [5.046793, 3.754532, 12.151828], [3.570039, 2.145898, 10.313553], [6.522511, 4.983899, 9.950618], [5.047818, 3.42437, 8.054364], [0.53442, 5.351172, 23.657889], [0.528348, 1.642921, 25.548926], [-0.958138, 4.142231, 25.831585], [6.394942, 2.886554, 27.953308], [0.442116, 5.662961, 27.913001], [-0.972763, 4.05887, 30.324932], [6.404063, 1.663473, 30.287904], [0.312587, 4.647522, 1.19314], [8.048639, 1.422164, 1.407905], [6.395153, 0.92148, 3.531876], [0.549439, 3.351288, 3.43051], [8.059743, 2.127731, 5.50633], [0.700281, 4.648875, 5.880492], [6.542054, 0.943353, 7.638623], [7.88197, 2.887757, 23.293189], [6.415797, 1.286866, 21.427392], [0.570486, 4.129611, 21.07551], [7.905679, 2.516682, 19.206353], [-0.884285, 5.361539, 18.840372], [0.578491, 3.742908, 16.973204], [7.936384, 1.299354, 16.609174], [-0.864528, 4.97235, 14.742004], [6.485067, 2.529628, 14.395251], [7.949359, 0.915985, 12.524105], [-0.849749, 3.750203, 12.143471], [6.494194, 2.134672, 10.253029], [0.648248, 4.982736, 9.898792], [-0.831387, 3.384035, 8.041008]]}}, {"cell": "(10-11) twin boundary with one S", "site": "in place of one Ti, 0.5 Å from site 4, with like sites only 2.94 Å apart, 9 neighbours at 2.49–2.79 Å and the next at 3.50", "energy_from_the_grain_eV": 0.107, "k_mesh": [4, 6, 1], "energy_eV": -208769.7530945456, "stress_GPa": [[2.852, 0.3569, 0.0389], [0.3569, 0.2792, 0.7084], [0.0389, 0.7084, -0.3972]], "total_site_moment_bohr_magnetons": 0.0, "start_made_by": "relaxation in the learned potential PET-MAD", "start_angstrom": {"symbols": ["Ti", "Ti", "Ti", "Ti", "Ti", "Ti", "Ti", "Ti", "Ti", "Ti", "Ti", "Ti", "Ti", "Ti", "Ti", "Ti", "Ti", "Ti", "Ti", "Ti", "Ti", "Ti", "Ti", "Ti", "Ti", "Ti", "Ti", "Ti", "Ti", "S", "Ti", "Ti", "Ti", "Ti", "Ti", "Ti", "Ti", "Ti", "Ti", "Ti", "Ti", "Ti", "Ti", "Ti", "Ti", "Ti", "Ti", "Ti", "Ti", "Ti", "Ti", "Ti", "Ti", "Ti", "Ti", "Ti", "Ti", "Ti", "Ti", "Ti", "Ti", "Ti", "Ti", "Ti", "Ti", "Ti", "Ti", "Ti", "Ti", "Ti", "Ti", "Ti", "Ti", "Ti", "Ti", "Ti", "Ti", "Ti", "Ti", "Ti", "Ti", "Ti", "Ti", "Ti"], "cell": [[8.8053, 0.0, 0.0], [-1.46755, 5.287906, 0.0], [-0.073378, 0.969449, 31.313173]], "positions": [[3.528008, 5.495909, 23.615136], [3.923305, 1.656962, 25.710232], [2.0863, 4.063345, 25.90076], [0.408328, 3.024886, 27.986892], [3.278375, 5.667725, 28.115572], [1.936918, 4.125523, 30.066397], [0.500286, 1.605072, 30.329431], [3.554143, 4.465306, 0.954655], [2.023361, 1.95209, 1.27807], [0.595146, 0.454877, 3.441004], [3.518411, 3.25942, 3.37583], [2.069227, 2.00586, 5.495036], [3.515984, 4.524015, 5.807221], [0.589965, 0.835459, 7.706019], [2.062703, 3.020119, 23.31847], [0.635547, 1.406828, 21.444775], [3.578258, 4.237709, 21.10286], [2.090259, 2.612448, 19.236228], [2.086361, 5.451108, 18.8782], [3.540516, 3.801182, 16.976696], [2.087418, 1.354937, 16.630061], [2.07522, 4.991756, 14.746615], [0.609082, 2.54697, 14.385841], [2.072656, 0.894329, 12.52363], [2.066225, 3.738336, 12.150778], [0.600907, 2.090515, 10.293248], [3.53432, 4.928267, 9.935005], [2.06805, 3.299911, 8.056761], [6.464825, 5.485342, 23.56693], [6.535866, 1.833635, 24.997343], [4.90195, 4.829547, 26.021587], [3.624943, 2.944341, 27.990952], [6.604334, 5.304333, 28.074846], [4.8747, 4.192809, 30.073372], [3.404388, 1.643941, 30.441114], [6.435889, 4.428873, 0.922702], [4.997629, 1.929485, 1.260894], [3.52263, 0.461881, 3.389008], [6.457998, 3.260396, 3.355691], [4.986324, 2.019597, 5.482425], [6.463749, 4.519036, 5.803464], [3.533944, 0.833898, 7.717272], [5.053871, 3.124021, 23.425855], [3.580426, 1.426429, 21.487672], [6.463629, 4.22449, 21.052957], [5.019138, 2.598918, 19.164457], [5.019901, 5.447551, 18.796077], [6.49942, 3.797644, 16.98375], [5.001448, 1.352768, 16.589925], [5.019648, 4.988332, 14.763323], [3.53441, 2.547459, 14.378285], [5.011573, 0.893873, 12.533588], [5.003384, 3.738442, 12.157958], [3.538607, 2.090914, 10.298351], [6.465761, 4.929599, 9.933028], [5.000079, 3.302349, 8.050071], [0.582365, 5.524401, 23.871227], [0.216649, 1.580246, 25.72849], [-1.044965, 4.128026, 25.794833], [6.455683, 2.394619, 27.48965], [0.541282, 5.868575, 27.703659], [-0.840202, 4.138881, 30.153649], [6.372981, 1.767222, 30.305689], [0.543357, 4.472687, 1.050147], [7.931456, 1.888481, 1.286569], [6.455647, 0.458658, 3.437505], [0.583751, 3.243973, 3.406974], [7.92575, 2.01662, 5.491016], [0.601972, 4.515849, 5.834217], [6.46402, 0.833364, 7.703545], [7.973219, 3.020898, 23.214895], [6.463554, 1.398749, 21.319144], [0.651948, 4.264008, 21.165833], [7.981689, 2.620833, 19.225914], [-0.842852, 5.456488, 18.846712], [0.627712, 3.801575, 16.987202], [7.955342, 1.358484, 16.61163], [-0.850255, 4.991542, 14.759627], [6.479124, 2.548356, 14.380233], [7.94565, 0.892792, 12.531618], [-0.865445, 3.737778, 12.156239], [6.46996, 2.091266, 10.293581], [0.594917, 4.928157, 9.927832], [-0.875582, 3.300564, 8.056004]]}, "relaxed_by_dft_angstrom": {"symbols": ["Ti", "Ti", "Ti", "Ti", "Ti", "Ti", "Ti", "Ti", "Ti", "Ti", "Ti", "Ti", "Ti", "Ti", "Ti", "Ti", "Ti", "Ti", "Ti", "Ti", "Ti", "Ti", "Ti", "Ti", "Ti", "Ti", "Ti", "Ti", "Ti", "S", "Ti", "Ti", "Ti", "Ti", "Ti", "Ti", "Ti", "Ti", "Ti", "Ti", "Ti", "Ti", "Ti", "Ti", "Ti", "Ti", "Ti", "Ti", "Ti", "Ti", "Ti", "Ti", "Ti", "Ti", "Ti", "Ti", "Ti", "Ti", "Ti", "Ti", "Ti", "Ti", "Ti", "Ti", "Ti", "Ti", "Ti", "Ti", "Ti", "Ti", "Ti", "Ti", "Ti", "Ti", "Ti", "Ti", "Ti", "Ti", "Ti", "Ti", "Ti", "Ti", "Ti", "Ti"], "cell": [[8.8053, 0.0, 0.0], [-1.46755, 5.287906, 0.0], [-0.073378, 0.969449, 31.313173]], "positions": [[3.530777, 5.488411, 23.575697], [3.859399, 1.576208, 25.753897], [2.090655, 3.979746, 25.869364], [0.437086, 2.947008, 28.001295], [3.325621, 5.603349, 28.120255], [1.942198, 4.139589, 30.075461], [0.518101, 1.581671, 30.311535], [3.567127, 4.475614, 0.968533], [2.025599, 1.973259, 1.273036], [0.598667, 0.46719, 3.434532], [3.524072, 3.272563, 3.376354], [2.062593, 2.024536, 5.491814], [3.522945, 4.536341, 5.808651], [0.588921, 0.843113, 7.703481], [2.05339, 3.056601, 23.278813], [0.595499, 1.416754, 21.429671], [3.606175, 4.240209, 21.08009], [2.07518, 2.619708, 19.243718], [2.074736, 5.449617, 18.862382], [3.540079, 3.806699, 16.974933], [2.088922, 1.357845, 16.629343], [2.072725, 4.997585, 14.745268], [0.612998, 2.55273, 14.377924], [2.074332, 0.899954, 12.518239], [2.071222, 3.745855, 12.148857], [0.603753, 2.100203, 10.290465], [3.534071, 4.937576, 9.930945], [2.068806, 3.310011, 8.052119], [6.447971, 5.464883, 23.53798], [6.528027, 1.798105, 25.092886], [4.907064, 4.762451, 26.000343], [3.602492, 2.90304, 28.015743], [6.574821, 5.273421, 28.08072], [4.874981, 4.226606, 30.09408], [3.423748, 1.639522, 30.422772], [6.448074, 4.429981, 0.923702], [4.98697, 1.944165, 1.258149], [3.519519, 0.473547, 3.401831], [6.456947, 3.275738, 3.355371], [4.986918, 2.031033, 5.482175], [6.464994, 4.53037, 5.799871], [3.532636, 0.844644, 7.712052], [5.023259, 3.075918, 23.508441], [3.588903, 1.404927, 21.456383], [6.44542, 4.259919, 21.017789], [5.011958, 2.600351, 19.152389], [5.012829, 5.451745, 18.811621], [6.489858, 3.803983, 16.980491], [5.00945, 1.358203, 16.581412], [5.016878, 4.990381, 14.753537], [3.533038, 2.55301, 14.375607], [5.012286, 0.902024, 12.530378], [5.00627, 3.745279, 12.150963], [3.539575, 2.099267, 10.294642], [6.470292, 4.938289, 9.931302], [5.002871, 3.313923, 8.049748], [0.570907, 5.575679, 23.859959], [0.249191, 1.560847, 25.773142], [-0.980045, 4.161125, 25.811448], [6.451395, 2.36513, 27.516949], [0.555093, 5.741605, 27.757675], [-0.820341, 4.147124, 30.151066], [6.370441, 1.79924, 30.284775], [0.557615, 4.490235, 1.043626], [7.946474, 1.896762, 1.291489], [6.455135, 0.477079, 3.439407], [0.583293, 3.254691, 3.396552], [7.92828, 2.026007, 5.486433], [0.600401, 4.533434, 5.822785], [6.465574, 0.842791, 7.700694], [7.971949, 3.027316, 23.265696], [6.446107, 1.444997, 21.334869], [0.611556, 4.286587, 21.159287], [7.968048, 2.616202, 19.205635], [-0.838761, 5.46122, 18.843249], [0.617942, 3.799104, 16.978547], [7.946787, 1.359678, 16.606192], [-0.851382, 4.998039, 14.756119], [6.484279, 2.552378, 14.378443], [7.946169, 0.900036, 12.527618], [-0.863554, 3.74411, 12.153511], [6.473084, 2.099119, 10.290103], [0.597638, 4.937043, 9.923438], [-0.872503, 3.311609, 8.050195]]}}, {"cell": "clean Σ7(0001) twist boundary", "k_mesh": [5, 5, 1], "energy_eV": -210364.32520815844, "stress_GPa": [[0.4088, 0.0046, 0.0438], [0.0046, 0.4026, -0.0083], [0.0438, -0.0083, -0.0734]], "total_site_moment_bohr_magnetons": 0.0, "start_made_by": "relaxation in the learned potential PET-MAD", "start_angstrom": {"symbols": ["Ti", "Ti", "Ti", "Ti", "Ti", "Ti", "Ti", "Ti", "Ti", "Ti", "Ti", "Ti", "Ti", "Ti", "Ti", "Ti", "Ti", "Ti", "Ti", "Ti", "Ti", "Ti", "Ti", "Ti", "Ti", "Ti", "Ti", "Ti", "Ti", "Ti", "Ti", "Ti", "Ti", "Ti", "Ti", "Ti", "Ti", "Ti", "Ti", "Ti", "Ti", "Ti", "Ti", "Ti", "Ti", "Ti", "Ti", "Ti", "Ti", "Ti", "Ti", "Ti", "Ti", "Ti", "Ti", "Ti", "Ti", "Ti", "Ti", "Ti", "Ti", "Ti", "Ti", "Ti", "Ti", "Ti", "Ti", "Ti", "Ti", "Ti", "Ti", "Ti", "Ti", "Ti", "Ti", "Ti", "Ti", "Ti", "Ti", "Ti", "Ti", "Ti", "Ti", "Ti"], "cell": [[7.33775, 2.541871, 0.0], [1.46755, 7.625613, 0.0], [-0.807153, 4.109358, 27.962689]], "positions": [[0.026623, 4.550749, 22.176398], [5.825414, 6.242931, 24.492771], [1.443164, 7.153359, 22.154396], [-0.039264, 6.23098, 24.472934], [2.839313, 9.519885, 22.172895], [1.373653, 8.772107, 24.494245], [2.772875, 4.527202, 22.146873], [2.87773, 11.276286, 24.491378], [4.385766, 6.988224, 22.151148], [2.867953, 6.221687, 24.470263], [5.801226, 9.612466, 22.259482], [4.328165, 8.735731, 24.47146], [7.204472, 12.22364, 22.175711], [5.783534, 11.327519, 24.471704], [-0.05712, 4.52746, 26.816563], [8.087363, 9.731562, 1.180415], [1.414667, 7.071048, 26.822029], [0.752149, 2.10999, 1.174958], [2.874695, 9.606024, 26.821847], [2.220345, 4.650887, 1.187647], [4.339095, 12.153985, 26.8162], [3.68633, 7.198532, 1.180938], [4.343913, 7.060491, 26.81604], [3.691148, 2.105037, 1.180778], [5.809898, 9.608135, 26.809331], [5.155548, 4.652999, 1.175131], [7.278094, 12.149033, 26.82202], [6.615577, 7.187975, 1.174949], [2.20483, 8.016091, 3.504207], [8.003621, 9.708273, 5.82058], [2.246709, 2.931503, 3.525274], [0.825771, 2.035382, 5.821267], [3.702078, 5.523291, 3.525518], [2.229017, 4.646557, 5.737496], [5.16229, 8.037336, 3.526715], [3.644477, 7.270799, 5.84583], [5.152513, 2.982736, 3.5056], [5.257368, 9.73182, 5.850105], [6.65659, 5.486916, 3.502733], [5.19093, 4.739137, 5.824083], [8.069507, 8.028043, 3.524044], [6.587079, 7.105664, 5.842582], [1.187914, 5.883676, 19.805427], [6.852117, 8.249996, 17.506863], [4.00826, 4.930708, 19.802612], [2.271343, 4.645324, 17.484077], [0.864103, 8.848567, 19.831449], [6.462654, 11.196822, 17.506618], [3.422934, 7.851151, 19.801925], [1.804136, 7.528878, 17.486944], [6.150036, 6.64869, 19.827175], [4.536603, 6.490963, 17.485551], [3.073543, 10.793614, 19.823926], [-0.062819, 2.831692, 17.508059], [5.809677, 9.610839, 19.71884], [4.107738, 9.386911, 17.505388], [1.18703, 5.976793, 15.156475], [6.843214, 8.282229, 12.840503], [3.912207, 4.888755, 15.156302], [2.230226, 4.648986, 12.827987], [8.110665, 11.428146, 15.162122], [6.428339, 11.178031, 12.840684], [3.492051, 7.798444, 15.161759], [1.814521, 7.558761, 12.834696], [6.215722, 6.700261, 15.162282], [4.538192, 6.460579, 12.835219], [1.601905, 3.080992, 15.156294], [-0.080422, 2.830876, 12.834856], [5.800017, 9.610037, 15.168991], [4.118037, 9.370268, 12.840676], [1.178126, 6.009026, 10.490115], [6.842329, 8.375347, 8.191551], [3.922505, 4.872112, 10.49159], [2.220566, 4.648183, 8.278138], [8.093062, 11.42733, 10.488919], [4.9567, 3.465408, 8.173052], [3.493641, 7.768059, 10.511427], [1.880207, 7.610332, 8.169803], [6.226108, 6.730145, 10.510034], [4.607309, 6.407872, 8.195053], [1.567589, 3.0622, 10.49036], [7.16614, 5.410455, 8.165529], [5.7589, 9.613698, 10.512901], [4.021983, 9.328314, 8.194366]]}, "relaxed_by_dft_angstrom": {"symbols": ["Ti", "Ti", "Ti", "Ti", "Ti", "Ti", "Ti", "Ti", "Ti", "Ti", "Ti", "Ti", "Ti", "Ti", "Ti", "Ti", "Ti", "Ti", "Ti", "Ti", "Ti", "Ti", "Ti", "Ti", "Ti", "Ti", "Ti", "Ti", "Ti", "Ti", "Ti", "Ti", "Ti", "Ti", "Ti", "Ti", "Ti", "Ti", "Ti", "Ti", "Ti", "Ti", "Ti", "Ti", "Ti", "Ti", "Ti", "Ti", "Ti", "Ti", "Ti", "Ti", "Ti", "Ti", "Ti", "Ti", "Ti", "Ti", "Ti", "Ti", "Ti", "Ti", "Ti", "Ti", "Ti", "Ti", "Ti", "Ti", "Ti", "Ti", "Ti", "Ti", "Ti", "Ti", "Ti", "Ti", "Ti", "Ti", "Ti", "Ti", "Ti", "Ti", "Ti", "Ti"], "cell": [[7.33775, 2.541871, 0.0], [1.46755, 7.625613, 0.0], [-0.807153, 4.109358, 27.962689]], "positions": [[0.007538, 4.531087, 22.194856], [5.830472, 6.239214, 24.503041], [1.451933, 7.139139, 22.212168], [-0.025719, 6.205534, 24.46635], [2.840224, 9.545436, 22.193443], [1.378052, 8.770845, 24.504069], [2.784829, 4.533236, 22.210653], [2.882158, 11.272352, 24.502992], [4.376082, 6.989799, 22.211891], [2.869798, 6.218972, 24.490351], [5.806058, 9.609981, 22.290383], [4.308313, 8.737464, 24.465899], [7.233891, 12.211301, 22.194242], [5.804477, 11.345759, 24.466899], [-0.050602, 4.526741, 26.825124], [8.080845, 9.732282, 1.171854], [1.408092, 7.073894, 26.839852], [0.749481, 2.105907, 1.159146], [2.868053, 9.599207, 26.83786], [2.221505, 4.652288, 1.194995], [4.342495, 12.149384, 26.834923], [3.684075, 7.195319, 1.170644], [4.346168, 7.063703, 26.826334], [3.687748, 2.109639, 1.162055], [5.808738, 9.606734, 26.801983], [5.16219, 4.659815, 1.159118], [7.280762, 12.153115, 26.837832], [6.622151, 7.185128, 1.157126], [2.199771, 8.019809, 3.493937], [8.022705, 9.727936, 5.802122], [2.225766, 2.913264, 3.530079], [0.796352, 2.047722, 5.802736], [3.72193, 5.521559, 3.531079], [2.224185, 4.649041, 5.706595], [5.160445, 8.040051, 3.506627], [3.654161, 7.269223, 5.785087], [5.148085, 2.986671, 3.493986], [5.245414, 9.725786, 5.786325], [6.652191, 5.488178, 3.492909], [5.190019, 4.713587, 5.803535], [8.055962, 8.053489, 3.530628], [6.578311, 7.119883, 5.78481], [1.196551, 5.907739, 19.784879], [6.871194, 8.244237, 17.512423], [3.976363, 4.930169, 19.78408], [2.26679, 4.645786, 17.474254], [0.855242, 8.858607, 19.767669], [6.449977, 11.221532, 17.511423], [3.433357, 7.825809, 19.783466], [1.798564, 7.526868, 17.47533], [6.159613, 6.646559, 19.766432], [4.530526, 6.489388, 17.475281], [3.060123, 10.783664, 19.766154], [-0.06554, 2.829856, 17.487971], [5.804268, 9.610326, 19.68794], [4.085717, 9.368309, 17.511972], [1.190667, 5.967999, 15.140462], [6.839576, 8.291023, 12.856516], [3.911244, 4.893536, 15.140491], [2.229669, 4.650717, 12.820639], [8.1058, 11.425136, 15.143399], [6.421177, 11.177827, 12.858508], [3.485732, 7.800195, 15.153199], [1.815423, 7.554941, 12.844989], [6.21482, 6.704081, 15.151989], [4.544511, 6.458828, 12.843779], [1.609066, 3.081195, 15.13847], [-0.075557, 2.833887, 12.853579], [5.800575, 9.608305, 15.176339], [4.118999, 9.365486, 12.856487], [1.159049, 6.014785, 10.484555], [6.833692, 8.351283, 8.212099], [3.944527, 4.890713, 10.485006], [2.225975, 4.648697, 8.309038], [8.095783, 11.429166, 10.509007], [4.970121, 3.475358, 8.230824], [3.499718, 7.769634, 10.521697], [1.87063, 7.612464, 8.230546], [6.23168, 6.732154, 10.521648], [4.596886, 6.433213, 8.213512], [1.580266, 3.03749, 10.485555], [7.175001, 5.400415, 8.229309], [5.763454, 9.613237, 10.522724], [4.05388, 9.328853, 8.212898]]}}, {"cell": "Σ7(0001) twist boundary with one S", "site": "interstitial, 6 neighbours at 2.30–2.32 Å and the next at 3.54", "energy_from_the_grain_eV": -0.495, "k_mesh": [5, 5, 1], "energy_eV": -211272.8590724797, "stress_GPa": [[-0.8989, 0.008, 0.0364], [0.008, -0.8993, -0.0068], [0.0364, -0.0068, -1.3743]], "total_site_moment_bohr_magnetons": 0.0, "start_made_by": "relaxation in the learned potential PET-MAD", "start_angstrom": {"symbols": ["Ti", "Ti", "Ti", "Ti", "Ti", "Ti", "Ti", "Ti", "Ti", "Ti", "Ti", "Ti", "Ti", "Ti", "Ti", "Ti", "Ti", "Ti", "Ti", "Ti", "Ti", "Ti", "Ti", "Ti", "Ti", "Ti", "Ti", "Ti", "Ti", "Ti", "Ti", "Ti", "Ti", "Ti", "Ti", "Ti", "Ti", "Ti", "Ti", "Ti", "Ti", "Ti", "Ti", "Ti", "Ti", "Ti", "Ti", "Ti", "Ti", "Ti", "Ti", "Ti", "Ti", "Ti", "Ti", "Ti", "Ti", "Ti", "Ti", "Ti", "Ti", "Ti", "Ti", "Ti", "Ti", "Ti", "Ti", "Ti", "Ti", "Ti", "Ti", "Ti", "Ti", "Ti", "Ti", "Ti", "Ti", "Ti", "Ti", "Ti", "Ti", "Ti", "Ti", "Ti", "S"], "cell": [[7.33775, 2.541871, 0.0], [1.46755, 7.625613, 0.0], [-0.807153, 4.109358, 27.962689]], "positions": [[0.006606, 4.49948, 22.250883], [5.838479, 6.24115, 24.598234], [1.262959, 7.230595, 22.366338], [-0.076494, 6.170491, 24.524912], [2.813126, 9.564583, 22.248611], [1.380521, 8.789825, 24.596572], [2.80712, 4.313649, 22.380488], [2.869289, 11.27842, 24.602454], [4.553202, 7.126832, 22.374917], [2.868729, 6.229594, 24.583799], [5.814929, 9.619002, 22.313554], [4.296818, 8.818175, 24.52321], [7.265094, 12.234134, 22.248391], [5.868608, 11.334374, 24.528581], [-0.048045, 4.534079, 26.902073], [8.076186, 9.740906, 1.222805], [1.400418, 7.062679, 26.896794], [0.746335, 2.115636, 1.210736], [2.86426, 9.602381, 26.914081], [2.221036, 4.657492, 1.248024], [4.36126, 12.160824, 26.893995], [3.685383, 7.205838, 1.222146], [4.333162, 7.085288, 26.882359], [3.68717, 2.117857, 1.208795], [5.807134, 9.613909, 26.864191], [5.163163, 4.667105, 1.210179], [7.280415, 12.162895, 26.914528], [6.619688, 7.19064, 1.209326], [2.197895, 8.021574, 3.527326], [8.023271, 9.730053, 5.819092], [2.226217, 2.91542, 3.560634], [0.797345, 2.049731, 5.818041], [3.722694, 5.526363, 3.563442], [2.222743, 4.649996, 5.724242], [5.159241, 8.044432, 3.538257], [3.653503, 7.268897, 5.801986], [5.147305, 2.99057, 3.526153], [5.245083, 9.727526, 5.800726], [6.652564, 5.492389, 3.528331], [5.189934, 4.713748, 5.820114], [8.05347, 8.057043, 3.563264], [6.574376, 7.120616, 5.804539], [1.092056, 5.904607, 19.625424], [6.814106, 8.228462, 17.420632], [4.031501, 4.833024, 19.628192], [2.255581, 4.635806, 17.40969], [0.827651, 8.878978, 19.740177], [6.485992, 11.176515, 17.42071], [3.484856, 7.915008, 19.627624], [1.797309, 7.537961, 17.408275], [6.197376, 6.655894, 19.74065], [4.540194, 6.480994, 17.411152], [3.056337, 10.744268, 19.738512], [-0.068465, 2.82756, 17.486965], [5.805318, 9.604012, 19.629331], [4.098457, 9.418333, 17.419741], [1.191138, 5.977314, 15.083093], [6.841253, 8.287326, 12.814734], [3.903216, 4.887105, 15.082902], [2.230385, 4.648783, 12.78194], [8.118597, 11.43568, 15.087871], [6.425676, 11.178153, 12.816205], [3.497832, 7.79448, 15.09581], [1.818378, 7.553398, 12.808321], [6.221028, 6.687483, 15.095736], [4.545411, 6.456245, 12.806173], [1.595133, 3.083433, 15.083991], [-0.073506, 2.831282, 12.812682], [5.802463, 9.607884, 15.104066], [4.117918, 9.365545, 12.813801], [1.162578, 6.013632, 10.464126], [6.840482, 8.348808, 8.20854], [3.948898, 4.890431, 10.462403], [2.232252, 4.646944, 8.299171], [8.099162, 11.42617, 10.485492], [4.976727, 3.470251, 8.222833], [3.503588, 7.768542, 10.499108], [1.876035, 7.60857, 8.228273], [6.23502, 6.731874, 10.498638], [4.603117, 6.432584, 8.204576], [1.583438, 3.037, 10.46183], [7.178756, 5.398876, 8.224275], [5.765214, 9.612872, 10.497404], [4.05827, 9.326403, 8.205084], [2.876708, 6.219135, 21.03608]]}, "relaxed_by_dft_angstrom": {"symbols": ["Ti", "Ti", "Ti", "Ti", "Ti", "Ti", "Ti", "Ti", "Ti", "Ti", "Ti", "Ti", "Ti", "Ti", "Ti", "Ti", "Ti", "Ti", "Ti", "Ti", "Ti", "Ti", "Ti", "Ti", "Ti", "Ti", "Ti", "Ti", "Ti", "Ti", "Ti", "Ti", "Ti", "Ti", "Ti", "Ti", "Ti", "Ti", "Ti", "Ti", "Ti", "Ti", "Ti", "Ti", "Ti", "Ti", "Ti", "Ti", "Ti", "Ti", "Ti", "Ti", "Ti", "Ti", "Ti", "Ti", "Ti", "Ti", "Ti", "Ti", "Ti", "Ti", "Ti", "Ti", "Ti", "Ti", "Ti", "Ti", "Ti", "Ti", "Ti", "Ti", "Ti", "Ti", "Ti", "Ti", "Ti", "Ti", "Ti", "Ti", "Ti", "Ti", "Ti", "Ti", "S"], "cell": [[7.33775, 2.541871, 0.0], [1.46755, 7.625613, 0.0], [-0.807153, 4.109358, 27.962689]], "positions": [[0.009722, 4.509101, 22.233262], [5.856315, 6.220011, 24.601463], [1.275244, 7.262238, 22.351576], [-0.087092, 6.171077, 24.517827], [2.818779, 9.559221, 22.231081], [1.388474, 8.807322, 24.601339], [2.771509, 4.314273, 22.353286], [2.848476, 11.267588, 24.602853], [4.573131, 7.090768, 22.351454], [2.870727, 6.224105, 24.579179], [5.811511, 9.6143, 22.291628], [4.308411, 8.820052, 24.514497], [7.256613, 12.228458, 22.232003], [5.871436, 11.316165, 24.518724], [-0.048585, 4.53348, 26.89411], [8.073141, 9.740713, 1.213066], [1.398078, 7.059928, 26.882314], [0.751884, 2.114532, 1.208862], [2.868558, 9.600022, 26.905787], [2.219745, 4.649285, 1.238198], [4.364438, 12.155486, 26.877525], [3.689501, 7.202501, 1.212415], [4.335341, 7.086992, 26.86642], [3.687194, 2.114722, 1.205683], [5.808353, 9.611746, 26.86223], [5.164052, 4.658686, 1.207674], [7.278982, 12.158007, 26.905762], [6.615797, 7.188971, 1.206326], [2.19699, 8.02202, 3.520795], [8.021501, 9.730482, 5.819285], [2.227609, 2.917369, 3.556661], [0.797433, 2.050807, 5.820114], [3.721111, 5.52724, 3.55518], [2.223059, 4.653695, 5.723247], [5.158341, 8.046282, 3.537287], [3.652804, 7.27604, 5.801332], [5.145483, 2.989443, 3.52154], [5.247802, 9.728293, 5.801712], [6.653045, 5.492104, 3.520252], [5.187963, 4.718896, 5.819783], [8.055074, 8.057243, 3.555073], [6.57404, 7.120793, 5.800763], [1.082871, 5.895461, 19.629766], [6.792732, 8.236496, 17.419085], [4.042707, 4.83124, 19.627802], [2.244778, 4.628349, 17.414996], [0.826118, 8.862853, 19.781931], [6.495548, 11.156934, 17.417866], [3.479238, 7.928965, 19.624673], [1.792921, 7.553979, 17.416166], [6.179405, 6.665312, 19.782265], [4.558553, 6.477519, 17.41648], [3.067061, 10.755127, 19.78071], [-0.064087, 2.8297, 17.500987], [5.804296, 9.606706, 19.647177], [4.120329, 9.442469, 17.418246], [1.189862, 5.983456, 15.09174], [6.845835, 8.286723, 12.81819], [3.900155, 4.884283, 15.091238], [2.231969, 4.651953, 12.789807], [8.122095, 11.438522, 15.101596], [6.426394, 11.18416, 12.820369], [3.501377, 7.796245, 15.106833], [1.820735, 7.554359, 12.815709], [6.219131, 6.68507, 15.110471], [4.544153, 6.459595, 12.814531], [1.591644, 3.089507, 15.097346], [-0.074215, 2.834941, 12.815505], [5.802605, 9.609681, 15.104406], [4.11403, 9.364566, 12.819362], [1.162403, 6.013974, 10.467313], [6.838587, 8.350858, 8.204951], [3.949861, 4.888711, 10.467463], [2.230827, 4.646391, 8.302551], [8.098421, 11.425436, 10.488849], [4.977716, 3.470005, 8.221536], [3.503004, 7.767609, 10.501556], [1.875219, 7.614084, 8.223788], [6.234509, 6.73357, 10.504063], [4.601361, 6.430866, 8.205365], [1.58449, 3.036261, 10.470748], [7.174949, 5.399114, 8.225312], [5.765052, 9.613528, 10.504692], [4.055783, 9.3288, 8.20466], [2.873215, 6.219982, 21.041685]]}}, {"cell": "Σ7(0001) twist boundary with one S", "site": "interstitial, 7 neighbours at 2.32–2.67 Å and the next at 3.58", "energy_from_the_grain_eV": -0.096, "k_mesh": [5, 5, 1], "energy_eV": -211272.45927769228, "stress_GPa": [[-0.4678, -0.0536, -0.2836], [-0.0536, -0.8075, -0.2907], [-0.2836, -0.2907, -1.3777]], "total_site_moment_bohr_magnetons": 0.0, "start_made_by": "relaxation in the learned potential PET-MAD", "start_angstrom": {"symbols": ["Ti", "Ti", "Ti", "Ti", "Ti", "Ti", "Ti", "Ti", "Ti", "Ti", "Ti", "Ti", "Ti", "Ti", "Ti", "Ti", "Ti", "Ti", "Ti", "Ti", "Ti", "Ti", "Ti", "Ti", "Ti", "Ti", "Ti", "Ti", "Ti", "Ti", "Ti", "Ti", "Ti", "Ti", "Ti", "Ti", "Ti", "Ti", "Ti", "Ti", "Ti", "Ti", "Ti", "Ti", "Ti", "Ti", "Ti", "Ti", "Ti", "Ti", "Ti", "Ti", "Ti", "Ti", "Ti", "Ti", "Ti", "Ti", "Ti", "Ti", "Ti", "Ti", "Ti", "Ti", "Ti", "Ti", "Ti", "Ti", "Ti", "Ti", "Ti", "Ti", "Ti", "Ti", "Ti", "Ti", "Ti", "Ti", "Ti", "Ti", "Ti", "Ti", "Ti", "Ti", "S"], "cell": [[7.33775, 2.541871, 0.0], [1.46755, 7.625613, 0.0], [-0.807153, 4.109358, 27.962689]], "positions": [[0.146468, 4.604425, 22.247024], [6.042852, 6.333003, 24.59196], [1.713323, 7.16459, 22.372637], [0.163715, 6.309466, 24.525705], [3.173027, 9.676915, 22.220483], [1.635135, 8.890263, 24.554113], [3.011076, 4.697397, 22.186049], [3.101601, 11.411409, 24.510875], [4.621818, 7.193016, 22.279938], [3.131422, 6.316165, 24.541415], [6.227101, 9.82956, 22.210623], [4.565963, 8.88533, 24.495977], [7.50906, 12.345026, 22.259145], [6.037583, 11.433959, 24.476165], [0.149982, 4.615634, 26.865741], [8.232146, 9.810806, 1.194861], [1.601157, 7.16335, 26.875472], [0.904282, 2.182276, 1.18043], [3.058792, 9.700494, 26.857759], [2.379662, 4.730703, 1.212479], [4.54345, 12.235837, 26.852741], [3.841296, 7.269251, 1.192852], [4.534342, 7.170653, 26.860084], [3.841061, 2.179211, 1.180343], [5.997926, 9.695745, 26.82914], [5.307811, 4.730279, 1.182972], [7.467725, 12.231827, 26.870838], [6.773381, 7.258286, 1.172786], [2.315216, 8.068942, 3.510323], [8.08945, 9.747679, 5.775344], [2.340026, 2.977688, 3.53225], [0.872579, 2.108971, 5.784421], [3.84887, 5.58476, 3.548678], [2.33418, 4.696065, 5.708998], [5.269136, 8.099268, 3.515326], [3.734394, 7.332191, 5.808489], [5.254656, 3.033558, 3.51069], [5.29735, 9.755424, 5.810502], [6.757494, 5.531669, 3.487563], [5.282485, 4.719152, 5.82793], [8.178756, 8.100835, 3.530988], [6.678161, 7.153054, 5.734291], [1.02749, 5.874873, 19.964669], [6.630167, 8.125099, 17.492628], [4.182619, 4.353782, 19.710874], [2.071173, 4.680889, 17.471876], [1.327223, 8.809215, 19.971973], [6.081671, 11.171267, 17.161992], [3.33777, 7.034734, 19.770679], [1.557185, 7.426418, 17.401499], [6.10465, 6.393456, 19.83639], [4.370487, 6.358128, 17.417583], [3.001084, 10.88281, 19.724292], [-0.270702, 2.789434, 17.439083], [5.074094, 9.019537, 19.933428], [3.730849, 9.213285, 17.525003], [0.925146, 5.911758, 15.123714], [6.65205, 8.248975, 12.813681], [3.640687, 4.921731, 15.032359], [2.026308, 4.614136, 12.781264], [7.946492, 11.382155, 15.09158], [6.245802, 11.132698, 12.836406], [3.271205, 7.745945, 15.124434], [1.642204, 7.489461, 12.808717], [6.018671, 6.610285, 15.115457], [4.388925, 6.440717, 12.793725], [1.468995, 3.046637, 15.157633], [-0.235663, 2.791166, 12.819588], [5.550229, 9.472264, 15.141668], [3.920664, 9.33895, 12.82674], [1.00761, 6.006555, 10.448834], [6.705716, 8.34569, 8.179418], [3.786327, 4.869588, 10.476902], [2.092306, 4.644515, 8.291597], [7.957692, 11.413341, 10.491863], [4.843037, 3.497286, 8.265012], [3.36136, 7.751778, 10.49591], [1.774906, 7.623004, 8.22671], [6.106084, 6.703159, 10.48041], [4.487652, 6.39376, 8.226958], [1.441427, 3.015939, 10.461616], [7.079637, 5.387439, 8.173779], [5.623622, 9.588678, 10.514678], [3.979456, 9.329675, 8.191206], [7.005626, 10.026812, 18.987844]]}, "relaxed_by_dft_angstrom": {"symbols": ["Ti", "Ti", "Ti", "Ti", "Ti", "Ti", "Ti", "Ti", "Ti", "Ti", "Ti", "Ti", "Ti", "Ti", "Ti", "Ti", "Ti", "Ti", "Ti", "Ti", "Ti", "Ti", "Ti", "Ti", "Ti", "Ti", "Ti", "Ti", "Ti", "Ti", "Ti", "Ti", "Ti", "Ti", "Ti", "Ti", "Ti", "Ti", "Ti", "Ti", "Ti", "Ti", "Ti", "Ti", "Ti", "Ti", "Ti", "Ti", "Ti", "Ti", "Ti", "Ti", "Ti", "Ti", "Ti", "Ti", "Ti", "Ti", "Ti", "Ti", "Ti", "Ti", "Ti", "Ti", "Ti", "Ti", "Ti", "Ti", "Ti", "Ti", "Ti", "Ti", "Ti", "Ti", "Ti", "Ti", "Ti", "Ti", "Ti", "Ti", "Ti", "Ti", "Ti", "Ti", "S"], "cell": [[7.33775, 2.541871, 0.0], [1.46755, 7.625613, 0.0], [-0.807153, 4.109358, 27.962689]], "positions": [[0.083732, 4.643656, 22.273819], [5.976619, 6.371475, 24.600878], [1.604525, 7.119862, 22.397034], [0.101687, 6.319123, 24.60147], [3.08768, 9.72768, 22.178796], [1.578896, 8.919862, 24.528444], [2.968725, 4.661638, 22.160433], [3.058037, 11.433301, 24.493898], [4.492585, 7.17689, 22.213396], [3.090495, 6.292484, 24.543798], [6.109169, 9.806984, 22.370684], [4.482116, 8.868517, 24.51292], [7.359632, 12.366304, 22.306757], [5.961716, 11.423567, 24.547655], [0.118498, 4.627202, 26.875666], [8.224635, 9.840989, 1.195713], [1.580462, 7.205591, 26.865982], [0.906453, 2.213204, 1.185275], [3.025455, 9.72979, 26.845589], [2.369674, 4.767089, 1.206421], [4.496853, 12.262913, 26.854103], [3.841357, 7.290286, 1.191978], [4.505551, 7.18566, 26.859725], [3.831913, 2.212591, 1.185179], [5.951058, 9.70853, 26.869249], [5.290718, 4.753348, 1.195699], [7.434996, 12.24839, 26.868843], [6.76739, 7.29217, 1.184667], [2.343345, 8.115434, 3.509083], [8.151318, 9.818965, 5.773944], [2.365578, 3.031141, 3.522221], [0.919113, 2.167181, 5.762863], [3.854279, 5.618117, 3.537091], [2.36911, 4.743199, 5.709314], [5.277779, 8.14348, 3.514566], [3.773907, 7.366741, 5.795558], [5.279056, 3.071588, 3.517141], [5.324811, 9.804188, 5.799872], [6.769957, 5.57513, 3.489662], [5.301547, 4.774062, 5.835614], [8.199608, 8.141303, 3.542205], [6.708467, 7.217459, 5.738141], [1.158444, 5.756524, 19.969932], [6.683975, 8.064637, 17.45446], [4.134044, 4.367855, 19.736228], [2.104596, 4.664685, 17.428647], [1.230917, 8.790876, 20.130169], [6.147409, 11.136386, 17.148993], [3.35096, 7.241192, 19.713783], [1.633603, 7.429972, 17.346665], [6.078851, 6.344868, 19.921389], [4.395322, 6.351001, 17.399729], [2.985121, 10.775626, 19.645019], [-0.274132, 2.741675, 17.441032], [5.256319, 9.070729, 20.02488], [3.882497, 9.200095, 17.498964], [0.968974, 5.892822, 15.108888], [6.67225, 8.215878, 12.791994], [3.67447, 4.892965, 15.029284], [2.039112, 4.582788, 12.773612], [7.999495, 11.373377, 15.088129], [6.271783, 11.103422, 12.82813], [3.325817, 7.715926, 15.090174], [1.667519, 7.464515, 12.793094], [6.058643, 6.576914, 15.113012], [4.40856, 6.416912, 12.784285], [1.488544, 3.019408, 15.140763], [-0.20785, 2.76649, 12.803169], [5.604819, 9.431786, 15.136797], [3.94353, 9.326672, 12.813142], [1.021023, 5.963958, 10.44192], [6.698056, 8.305372, 8.19772], [3.785329, 4.828372, 10.484765], [2.090967, 4.599961, 8.284621], [7.952777, 11.389864, 10.484345], [4.838225, 3.483813, 8.243168], [3.365614, 7.73501, 10.490028], [1.745871, 7.57816, 8.249541], [6.104613, 6.665384, 10.469915], [4.45372, 6.358316, 8.229905], [1.444271, 2.987718, 10.450489], [7.065832, 5.359657, 8.171249], [5.62886, 9.563811, 10.508111], [3.969408, 9.296925, 8.171488], [7.119185, 9.961754, 18.895096]]}}, {"cell": "Σ7(0001) twist boundary with one S", "site": "in place of one Ti, with the grains slid, 8 neighbours at 2.41–2.79 Å and the next at 3.53", "energy_from_the_grain_eV": 0.17, "k_mesh": [5, 5, 1], "energy_eV": -208767.86336777365, "stress_GPa": [[1.0752, 0.4708, 0.082], [0.4708, 0.5582, -0.0255], [0.082, -0.0255, 0.4346]], "total_site_moment_bohr_magnetons": 0.0, "start_made_by": "relaxation in the learned potential PET-MAD", "start_angstrom": {"symbols": ["Ti", "Ti", "Ti", "Ti", "Ti", "Ti", "Ti", "Ti", "Ti", "Ti", "Ti", "Ti", "Ti", "Ti", "Ti", "Ti", "Ti", "Ti", "Ti", "Ti", "Ti", "Ti", "Ti", "Ti", "Ti", "Ti", "Ti", "Ti", "Ti", "Ti", "Ti", "Ti", "Ti", "Ti", "Ti", "Ti", "Ti", "Ti", "Ti", "Ti", "Ti", "Ti", "Ti", "Ti", "Ti", "Ti", "Ti", "Ti", "S", "Ti", "Ti", "Ti", "Ti", "Ti", "Ti", "Ti", "Ti", "Ti", "Ti", "Ti", "Ti", "Ti", "Ti", "Ti", "Ti", "Ti", "Ti", "Ti", "Ti", "Ti", "Ti", "Ti", "Ti", "Ti", "Ti", "Ti", "Ti", "Ti", "Ti", "Ti", "Ti", "Ti", "Ti", "Ti"], "cell": [[7.33775, 2.541871, 0.0], [1.46755, 7.625613, 0.0], [-0.807153, 4.109358, 27.962689]], "positions": [[-0.56186, 4.951351, 22.339181], [5.297074, 6.606797, 24.438088], [0.901344, 7.356993, 22.22457], [-0.480909, 6.576648, 24.541355], [2.309069, 9.955266, 22.252752], [0.917756, 9.125929, 24.52065], [2.462102, 4.730662, 22.193671], [2.430098, 11.656027, 24.515634], [3.864751, 7.435178, 21.732981], [2.437379, 6.57858, 24.395572], [5.383331, 9.995856, 22.208086], [3.852077, 9.074437, 24.405641], [6.917311, 12.598358, 22.194022], [5.362688, 11.674504, 24.510421], [-0.517073, 4.863741, 26.84659], [7.624906, 10.097439, 1.164094], [0.95835, 7.432239, 26.837067], [0.301995, 2.469252, 1.173173], [2.436313, 9.96564, 26.83343], [1.769173, 5.028841, 1.186101], [3.879148, 12.532557, 26.820488], [3.239875, 7.550502, 1.172756], [3.879835, 7.428674, 26.760686], [3.235803, 2.483455, 1.148647], [5.340723, 9.957788, 26.804016], [4.708289, 5.008863, 1.156771], [6.821793, 12.517553, 26.830259], [6.170848, 7.544282, 1.161636], [1.795659, 8.376231, 3.522144], [7.743387, 10.039599, 5.816409], [1.767275, 3.323048, 3.530479], [0.291883, 2.475729, 5.725765], [3.274575, 5.855468, 3.537228], [1.735527, 5.083774, 5.813173], [4.707013, 8.433784, 3.487177], [3.367699, 7.548387, 5.797305], [4.740059, 3.312354, 3.494203], [4.738717, 10.181743, 5.761025], [6.152538, 5.84868, 3.517123], [4.67923, 4.899494, 5.844573], [7.616433, 8.404069, 3.511484], [6.093643, 7.544474, 5.772603], [1.984582, 5.847999, 19.735279], [7.356721, 7.887955, 17.547495], [4.330045, 4.084793, 19.895547], [2.678472, 4.31662, 17.523827], [1.288343, 8.59409, 19.771485], [6.906486, 10.793144, 17.554226], [3.662117, 7.823628, 19.301727], [2.262436, 7.209338, 17.3449], [7.077284, 6.251027, 19.901014], [4.944276, 6.197156, 17.973446], [3.638447, 10.286175, 19.819253], [0.269271, 2.517008, 17.428246], [6.064829, 8.778327, 19.817713], [4.616682, 9.045802, 17.401743], [1.62054, 5.579036, 15.12605], [7.275092, 7.942168, 12.870522], [4.395839, 4.573401, 15.288286], [2.706759, 4.289573, 12.86133], [8.562272, 11.080709, 15.113419], [6.853469, 10.852131, 12.876715], [3.979916, 7.408589, 15.216699], [2.256717, 7.197398, 12.854304], [6.614495, 6.370591, 15.227864], [4.989577, 6.099094, 12.913108], [2.053379, 2.724946, 15.16453], [0.385417, 2.517261, 12.862938], [6.299016, 9.309348, 15.172371], [4.55752, 8.99839, 12.868422], [1.605582, 5.602614, 10.521822], [7.337255, 7.958421, 8.200964], [4.382874, 4.588727, 10.533913], [2.748497, 4.24918, 8.231043], [8.518664, 11.073594, 10.528335], [5.31721, 3.257975, 8.252767], [3.90358, 7.446858, 10.545365], [2.138386, 7.163946, 8.274212], [6.652902, 6.387826, 10.525989], [4.966864, 6.231418, 8.23187], [2.079921, 2.684605, 10.503644], [7.706993, 5.018517, 8.356994], [6.236541, 9.26413, 10.517087], [4.591944, 8.916811, 8.199333]]}, "relaxed_by_dft_angstrom": {"symbols": ["Ti", "Ti", "Ti", "Ti", "Ti", "Ti", "Ti", "Ti", "Ti", "Ti", "Ti", "Ti", "Ti", "Ti", "Ti", "Ti", "Ti", "Ti", "Ti", "Ti", "Ti", "Ti", "Ti", "Ti", "Ti", "Ti", "Ti", "Ti", "Ti", "Ti", "Ti", "Ti", "Ti", "Ti", "Ti", "Ti", "Ti", "Ti", "Ti", "Ti", "Ti", "Ti", "Ti", "Ti", "Ti", "Ti", "Ti", "Ti", "S", "Ti", "Ti", "Ti", "Ti", "Ti", "Ti", "Ti", "Ti", "Ti", "Ti", "Ti", "Ti", "Ti", "Ti", "Ti", "Ti", "Ti", "Ti", "Ti", "Ti", "Ti", "Ti", "Ti", "Ti", "Ti", "Ti", "Ti", "Ti", "Ti", "Ti", "Ti", "Ti", "Ti", "Ti", "Ti"], "cell": [[7.33775, 2.541871, 0.0], [1.46755, 7.625613, 0.0], [-0.807153, 4.109358, 27.962689]], "positions": [[-0.520387, 4.967918, 22.307375], [5.302319, 6.603357, 24.424037], [0.912614, 7.409273, 22.189115], [-0.484532, 6.598101, 24.55713], [2.304121, 9.950407, 22.262197], [0.916964, 9.121189, 24.546074], [2.437732, 4.738558, 22.173647], [2.438305, 11.650201, 24.513273], [3.922654, 7.398295, 21.691156], [2.450356, 6.599091, 24.37338], [5.383205, 10.003146, 22.194341], [3.892058, 9.064757, 24.399103], [6.891156, 12.57616, 22.230496], [5.350986, 11.65872, 24.529922], [-0.521254, 4.863901, 26.844442], [7.631198, 10.090753, 1.156145], [0.968287, 7.418192, 26.835653], [0.305037, 2.469538, 1.189538], [2.460704, 9.965051, 26.830235], [1.7712, 5.022188, 1.166571], [3.886096, 12.543984, 26.808242], [3.241048, 7.55564, 1.163952], [3.882361, 7.429648, 26.745858], [3.250669, 2.481503, 1.150513], [5.352724, 9.958841, 26.813986], [4.712465, 4.998502, 1.152147], [6.824949, 12.516822, 26.83054], [6.159708, 7.542966, 1.167124], [1.78015, 8.358529, 3.536932], [7.688377, 10.035879, 5.815023], [1.80222, 3.33917, 3.527657], [0.310065, 2.469131, 5.715472], [3.252445, 5.857772, 3.515068], [1.746852, 5.080571, 5.784164], [4.705679, 8.430804, 3.495402], [3.336526, 7.542759, 5.787405], [4.738955, 3.311326, 3.497502], [4.738607, 10.160878, 5.797284], [6.14537, 5.873419, 3.531795], [4.666258, 4.941457, 5.802296], [7.622157, 8.382853, 3.497106], [6.11829, 7.549681, 5.814729], [1.910941, 5.768374, 19.763735], [7.314669, 7.876, 17.514311], [4.362683, 4.150834, 19.902695], [2.659144, 4.298287, 17.518263], [1.286291, 8.545357, 19.8081], [6.922194, 10.784624, 17.523616], [3.658837, 7.826487, 19.335609], [2.221075, 7.174671, 17.362325], [6.992972, 6.240102, 19.951185], [4.936409, 6.212221, 17.910134], [3.647636, 10.298429, 19.884256], [0.298121, 2.502126, 17.438616], [6.19263, 8.890108, 19.82257], [4.630748, 9.094025, 17.397316], [1.600054, 5.573708, 15.140894], [7.278723, 7.923966, 12.865822], [4.373827, 4.571666, 15.302586], [2.715914, 4.286754, 12.869553], [8.553124, 11.09127, 15.119325], [6.859195, 10.859333, 12.867725], [3.9775, 7.400316, 15.240746], [2.252111, 7.197723, 12.864501], [6.592612, 6.359699, 15.231114], [4.977216, 6.102096, 12.907518], [2.034143, 2.73367, 15.170144], [0.380314, 2.515689, 12.830043], [6.295177, 9.302611, 15.155631], [4.549967, 9.002588, 12.87259], [1.634526, 5.598843, 10.538873], [7.338696, 7.982678, 8.241742], [4.36566, 4.572072, 10.547733], [2.731425, 4.272703, 8.216495], [8.530889, 11.046872, 10.500549], [5.315721, 3.232085, 8.258956], [3.902819, 7.448891, 10.547684], [2.186791, 7.162649, 8.23183], [6.633482, 6.386265, 10.516017], [4.974815, 6.182553, 8.236851], [2.089012, 2.724503, 10.498073], [7.70493, 5.027772, 8.321018], [6.229842, 9.262377, 10.523546], [4.57551, 8.93064, 8.240513]]}}], "run_times": ["r²SCAN lattice constants in the DFT code (2 atoms): 86 s on 16 vCPUs (Intel Xeon).", "r²SCAN equation of state in the DFT code (2 atoms): 23 s on 16 vCPUs (Intel Xeon).", "vibrations with the learned potential PET-MAD (96 atoms): 45 s on 16 vCPUs (AMD EPYC).", "search for sites, and vibrations, with the learned potential PET-MAD, 4 runs (84 to 112 atoms): 257 to 415 s each on 16 vCPUs (AMD EPYC, Intel Xeon).", "r²SCAN relaxation, 16 runs (84 to 113 atoms): 31 to 2,341 s each on 16 vCPUs (AMD EPYC, Intel Xeon).", "search for the boundary's structure with the learned potential PET-MAD, 3 runs (84 to 112 atoms): 113 to 236 s each on 16 vCPUs (AMD EPYC, Intel Xeon)."]}